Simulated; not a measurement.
{"material": "Tl in W at 900 K", "family": "solutes at the grain boundaries of liners, plugs and other chip metals", "design": {"metal": "W", "solute": "Tl", "kelvin": 900}, "subject": "A solute's segregation to high-angle grain boundaries of a metal", "method": "The DFT code: r²SCAN with PAW at 420 eV and Gaussian smearing of 0.2 eV, extrapolated to none, with spin where the host is Co, and a starting spin on solutes that may keep one. One solute lies in a crystal of 96 to 128 atoms, or at one of three high-angle boundaries in a periodic bicrystal of 80 to 112. The learned potential PET-OMat (or PET-MAD, for Ti, and for O and F in Co, Mo and W) picks up to four sites at each, and DFT relaxes them. The boundaries' widths, the harmonic vibrations and the thermal expansion come from such a potential. White and Coghlan's isotherm combines the sites. Each energy is corrected, from DFT's stress, for the strain that the cell would release if the grain could swell or the boundary widen. The boundary's stiffness is the potential's.", "check_against_measurements": {"summary": "No usable free energy of one solute was found measured in any of these metals, so the checks are on others. On fourteen pairs in Cu, Ni, Al, Pt and Nb, the change between two solutes was 0.28 eV off, against 0.46 for predicting no change, and on ten in Fe it was 0.55 against 0.35, mostly since P and S were 1.1 and 0.7 eV too strong, with nearly every large change in the right direction. The measured values were about 0.6 of ours, so the error grows with the strength. Four pairs in hcp metals were checked, which is too few for a verdict. Ca and Y in Mg (−0.37 and −0.25 eV) were near the −0.32 and −0.27 that we derived from single boundaries' profiles (Mouhib 2024, whose own value from the peak is about −0.16, and Robson 2016). Co and Cr in Zr were too strong by 1.2 and 0.5 eV, against tracer diffusion's −0.07 and 0 (Corvalán Moya 2007), and the cause is unchecked. In an as-grown Ru film, which needn't be at equilibrium, one impurity that segregates in our calculation wasn't enriched at the boundaries (Wang and co-workers). Nothing checks the deepest site or the added volume, and the clean boundaries' energies, which the reports print, failed a check against hot metals, by threefold in W and Mo.", "properties": {"free energy of segregation to the boundaries": {"bar": "unchecked", "least_change_taken_as_resolved": "0.7 eV"}}, "failed": {"a clean boundary's energy": "an error in a change of 0.60 in the logarithm, against a bar of 0.30 and 0.50 for predicting no change"}}, "limits": "Three ordered boundaries stand for a polycrystal's. The sites fill independently, so solutes neither attract nor repel one another, beyond their own images 5 to 10 Å away. Whether the solute would dissolve or precipitate isn't tested. A site is set aside if the boundary rebuilds around it and stays so without the solute. In the small cell one grain can slide about 1 Å towards a solute. Such sites are kept, and their number is rough. A solute with no preference comes out near −0.05 eV, since the sites that are counted can make several monolayers. The boundaries in Ti, hcp Co and Au include twins or other boundaries of low energy, since some that are more general rebuild in the potential. r²SCAN in the DFT code gives hcp Co a fault of −75 mJ/m², against a measured 27 (Korner 1983), and magnetises Pd, which is held nonmagnetic here. The causes are unchecked. A solute with spin starts from one state in each cell, and no lower one is sought. In test cells of non-magnetic metals, of which only Cu's had a grain boundary, other starts lowered none by more than 0.13 eV, except Co in Au (0.7 eV). At the twist boundaries of Ti and hcp Co, the k-mesh lacks some of the cell's symmetry along its long axis, which the DFT code may warn of. The effect wasn't measured.", "values": [{"property": "volume that one dissolved atom adds", "value": 4.899, "unit": "Å³"}, {"property": "free energy of segregation to the boundaries", "value": -1.833, "unit": "eV"}, {"property": "segregation energy at the deepest site that was calculated", "value": -2.277, "unit": "eV"}], "free_energy_of_segregation_eV_by_kelvin": {"400": -1.959, "500": -1.942, "600": -1.918, "700": -1.891, "800": -1.863, "900": -1.833}, "report": "W is bcc here, with a = 3.169 Å and a bulk modulus of 320 GPa.\nIn the grain, Tl (in place of one W, 14 neighbours at 2.82–3.16 Å and the next at 4.50) changes the volume by +4.90 Å³, or +31% of one W atom's. The learned potential PET-OMat relaxed that cell, and r²SCAN relaxed it further.\nThe energy to move one Tl from the grain to each site, without vibrations, so that a negative one attracts it. The learned potential PET-OMat picked and first relaxed these sites, and r²SCAN in the DFT code relaxed them further wherever its forces asked for that. A site's number names a place in that clean boundary, and is the same for every solute in this metal. Its count can take in other sites that are nearly alike.\n  Σ3(111) tilt, clean 2.58 J/m² at 0 K:\n    -1.96 eV, counted as 5.7 sites/nm² (in place of one W, 0.0 Å from site 3, 14 neighbours at 2.93–3.28 Å and the next at 4.48)\n    -1.42 eV, counted as 11.5 sites/nm² (in place of one W, 0.4 Å from site 2, 3 neighbours at 2.73 Å and the next at 2.94)\n  Σ5(310) tilt, clean 2.38 J/m² at 0 K:\n    -1.29 eV, counted as 6.3 sites/nm² (in place of one W, 0.2 Å from site 2, 14 neighbours at 2.73–3.44 Å and the next at 4.13)\n    -1.11 eV, counted as 12.6 sites/nm² (in place of one W, 0.1 Å from site 1, with like sites only 2.57 Å apart, 13 neighbours at 2.64–3.49 Å and the next at 3.99)\n    -0.73 eV, counted as 12.6 sites/nm² (in place of one W, 0.1 Å from site 3, 13 neighbours at 2.75–3.25 Å and the next at 4.01)\n  Σ5(210) tilt, clean 2.93 J/m² at 0 K:\n    -2.28 eV, counted as 4.5 sites/nm² (in place of one W, 0.1 Å from site 1, 12 neighbours at 2.64–3.36 Å and the next at 3.91)\n    -2.24 eV, counted as 4.5 sites/nm² (in place of one W, 0.1 Å from site 4, 12 neighbours at 2.65–3.37 Å and the next at 3.98)\n    -1.99 eV, counted as 4.5 sites/nm² (in place of one W, 0.4 Å from site 10, with like sites only 2.83 Å apart, 14 neighbours at 2.79–3.51 Å and the next at 4.21)\n    Sites set aside, since the metal stayed rebuilt in the potential once the solute was gone: 1.\nTo the three boundaries together, at 900 K and a quarter of a monolayer, the free energy of segregation is -1.83 eV. It would be -1.98 without the vibrations and thermal expansion, which are the learned potential's, on the structures that it relaxed.", "cells": [{"cell": "clean grain", "k_mesh": [6, 6, 6], "energy_eV": -1330853.9643856292, "stress_GPa": [[0.0317, 0.0, -0.0], [0.0, 0.0317, 0.0], [-0.0, 0.0, 0.0317]], "total_site_moment_bohr_magnetons": 0.0, "start_made_by": "the ideal lattice", "start_angstrom": {"symbols": ["W", "W", "W", "W", "W", "W", "W", "W", "W", "W", "W", "W", "W", "W", "W", "W", "W", "W", "W", "W", "W", "W", "W", "W", "W", "W", "W", "W", "W", "W", "W", "W", "W", "W", "W", "W", "W", "W", "W", "W", "W", "W", "W", "W", "W", "W", "W", "W", "W", "W", "W", "W", "W", "W", "W", "W", "W", "W", "W", "W", "W", "W", "W", "W", "W", "W", "W", "W", "W", "W", "W", "W", "W", "W", "W", "W", "W", "W", "W", "W", "W", "W", "W", "W", "W", "W", "W", "W", "W", "W", "W", "W", "W", "W", "W", "W", "W", "W", "W", "W", "W", "W", "W", "W", "W", "W", "W", "W", "W", "W", "W", "W", "W", "W", "W", "W", "W", "W", "W", "W", "W", "W", "W", "W", "W", "W", "W", "W"], "cell": [[12.6752, 0.0, 0.0], [0.0, 12.6752, 0.0], [0.0, 0.0, 12.6752]], "positions": [[0.0, 0.0, 0.0], [1.5844, 1.5844, 1.5844], [0.0, 0.0, 3.1688], [1.5844, 1.5844, 4.7532], [0.0, 0.0, 6.3376], [1.5844, 1.5844, 7.922], [0.0, 0.0, 9.5064], [1.5844, 1.5844, 11.0908], [0.0, 3.1688, 0.0], [1.5844, 4.7532, 1.5844], [0.0, 3.1688, 3.1688], [1.5844, 4.7532, 4.7532], [0.0, 3.1688, 6.3376], [1.5844, 4.7532, 7.922], [0.0, 3.1688, 9.5064], [1.5844, 4.7532, 11.0908], [0.0, 6.3376, 0.0], [1.5844, 7.922, 1.5844], [0.0, 6.3376, 3.1688], [1.5844, 7.922, 4.7532], [0.0, 6.3376, 6.3376], [1.5844, 7.922, 7.922], [0.0, 6.3376, 9.5064], [1.5844, 7.922, 11.0908], [0.0, 9.5064, 0.0], [1.5844, 11.0908, 1.5844], [0.0, 9.5064, 3.1688], [1.5844, 11.0908, 4.7532], [0.0, 9.5064, 6.3376], [1.5844, 11.0908, 7.922], [0.0, 9.5064, 9.5064], [1.5844, 11.0908, 11.0908], [3.1688, 0.0, 0.0], [4.7532, 1.5844, 1.5844], [3.1688, 0.0, 3.1688], [4.7532, 1.5844, 4.7532], [3.1688, 0.0, 6.3376], [4.7532, 1.5844, 7.922], [3.1688, 0.0, 9.5064], [4.7532, 1.5844, 11.0908], [3.1688, 3.1688, 0.0], [4.7532, 4.7532, 1.5844], [3.1688, 3.1688, 3.1688], [4.7532, 4.7532, 4.7532], [3.1688, 3.1688, 6.3376], [4.7532, 4.7532, 7.922], [3.1688, 3.1688, 9.5064], [4.7532, 4.7532, 11.0908], [3.1688, 6.3376, 0.0], [4.7532, 7.922, 1.5844], [3.1688, 6.3376, 3.1688], [4.7532, 7.922, 4.7532], [3.1688, 6.3376, 6.3376], [4.7532, 7.922, 7.922], [3.1688, 6.3376, 9.5064], [4.7532, 7.922, 11.0908], [3.1688, 9.5064, 0.0], [4.7532, 11.0908, 1.5844], [3.1688, 9.5064, 3.1688], [4.7532, 11.0908, 4.7532], [3.1688, 9.5064, 6.3376], [4.7532, 11.0908, 7.922], [3.1688, 9.5064, 9.5064], [4.7532, 11.0908, 11.0908], [6.3376, 0.0, 0.0], [7.922, 1.5844, 1.5844], [6.3376, 0.0, 3.1688], [7.922, 1.5844, 4.7532], [6.3376, 0.0, 6.3376], [7.922, 1.5844, 7.922], [6.3376, 0.0, 9.5064], [7.922, 1.5844, 11.0908], [6.3376, 3.1688, 0.0], [7.922, 4.7532, 1.5844], [6.3376, 3.1688, 3.1688], [7.922, 4.7532, 4.7532], [6.3376, 3.1688, 6.3376], [7.922, 4.7532, 7.922], [6.3376, 3.1688, 9.5064], [7.922, 4.7532, 11.0908], [6.3376, 6.3376, 0.0], [7.922, 7.922, 1.5844], [6.3376, 6.3376, 3.1688], [7.922, 7.922, 4.7532], [6.3376, 6.3376, 6.3376], [7.922, 7.922, 7.922], [6.3376, 6.3376, 9.5064], [7.922, 7.922, 11.0908], [6.3376, 9.5064, 0.0], [7.922, 11.0908, 1.5844], [6.3376, 9.5064, 3.1688], [7.922, 11.0908, 4.7532], [6.3376, 9.5064, 6.3376], [7.922, 11.0908, 7.922], [6.3376, 9.5064, 9.5064], [7.922, 11.0908, 11.0908], [9.5064, 0.0, 0.0], [11.0908, 1.5844, 1.5844], [9.5064, 0.0, 3.1688], [11.0908, 1.5844, 4.7532], [9.5064, 0.0, 6.3376], [11.0908, 1.5844, 7.922], [9.5064, 0.0, 9.5064], [11.0908, 1.5844, 11.0908], [9.5064, 3.1688, 0.0], [11.0908, 4.7532, 1.5844], [9.5064, 3.1688, 3.1688], [11.0908, 4.7532, 4.7532], [9.5064, 3.1688, 6.3376], [11.0908, 4.7532, 7.922], [9.5064, 3.1688, 9.5064], [11.0908, 4.7532, 11.0908], [9.5064, 6.3376, 0.0], [11.0908, 7.922, 1.5844], [9.5064, 6.3376, 3.1688], [11.0908, 7.922, 4.7532], [9.5064, 6.3376, 6.3376], [11.0908, 7.922, 7.922], [9.5064, 6.3376, 9.5064], [11.0908, 7.922, 11.0908], [9.5064, 9.5064, 0.0], [11.0908, 11.0908, 1.5844], [9.5064, 9.5064, 3.1688], [11.0908, 11.0908, 4.7532], [9.5064, 9.5064, 6.3376], [11.0908, 11.0908, 7.922], [9.5064, 9.5064, 9.5064], [11.0908, 11.0908, 11.0908]]}, "relaxed_by_dft_angstrom": {"symbols": ["W", "W", "W", "W", "W", "W", "W", "W", "W", "W", "W", "W", "W", "W", "W", "W", "W", "W", "W", "W", "W", "W", "W", "W", "W", "W", "W", "W", "W", "W", "W", "W", "W", "W", "W", "W", "W", "W", "W", "W", "W", "W", "W", "W", "W", "W", "W", "W", "W", "W", "W", "W", "W", "W", "W", "W", "W", "W", "W", "W", "W", "W", "W", "W", "W", "W", "W", "W", "W", "W", "W", "W", "W", "W", "W", "W", "W", "W", "W", "W", "W", "W", "W", "W", "W", "W", "W", "W", "W", "W", "W", "W", "W", "W", "W", "W", "W", "W", "W", "W", "W", "W", "W", "W", "W", "W", "W", "W", "W", "W", "W", "W", "W", "W", "W", "W", "W", "W", "W", "W", "W", "W", "W", "W", "W", "W", "W", "W"], "cell": [[12.6752, 0.0, 0.0], [0.0, 12.6752, 0.0], [0.0, 0.0, 12.6752]], "positions": [[-0.0, -0.0, -0.0], [1.5844, 1.5844, 1.5844], [-0.0, -0.0, 3.1688], [1.5844, 1.5844, 4.7532], [-0.0, -0.0, 6.3376], [1.5844, 1.5844, 7.922], [-0.0, -0.0, 9.5064], [1.5844, 1.5844, 11.0908], [-0.0, 3.1688, -0.0], [1.5844, 4.7532, 1.5844], [-0.0, 3.1688, 3.1688], [1.5844, 4.7532, 4.7532], [-0.0, 3.1688, 6.3376], [1.5844, 4.7532, 7.922], [-0.0, 3.1688, 9.5064], [1.5844, 4.7532, 11.0908], [-0.0, 6.3376, -0.0], [1.5844, 7.922, 1.5844], [-0.0, 6.3376, 3.1688], [1.5844, 7.922, 4.7532], [-0.0, 6.3376, 6.3376], [1.5844, 7.922, 7.922], [-0.0, 6.3376, 9.5064], [1.5844, 7.922, 11.0908], [-0.0, 9.5064, -0.0], [1.5844, 11.0908, 1.5844], [-0.0, 9.5064, 3.1688], [1.5844, 11.0908, 4.7532], [-0.0, 9.5064, 6.3376], [1.5844, 11.0908, 7.922], [-0.0, 9.5064, 9.5064], [1.5844, 11.0908, 11.0908], [3.1688, -0.0, -0.0], [4.7532, 1.5844, 1.5844], [3.1688, -0.0, 3.1688], [4.7532, 1.5844, 4.7532], [3.1688, -0.0, 6.3376], [4.7532, 1.5844, 7.922], [3.1688, -0.0, 9.5064], [4.7532, 1.5844, 11.0908], [3.1688, 3.1688, -0.0], [4.7532, 4.7532, 1.5844], [3.1688, 3.1688, 3.1688], [4.7532, 4.7532, 4.7532], [3.1688, 3.1688, 6.3376], [4.7532, 4.7532, 7.922], [3.1688, 3.1688, 9.5064], [4.7532, 4.7532, 11.0908], [3.1688, 6.3376, -0.0], [4.7532, 7.922, 1.5844], [3.1688, 6.3376, 3.1688], [4.7532, 7.922, 4.7532], [3.1688, 6.3376, 6.3376], [4.7532, 7.922, 7.922], [3.1688, 6.3376, 9.5064], [4.7532, 7.922, 11.0908], [3.1688, 9.5064, -0.0], [4.7532, 11.0908, 1.5844], [3.1688, 9.5064, 3.1688], [4.7532, 11.0908, 4.7532], [3.1688, 9.5064, 6.3376], [4.7532, 11.0908, 7.922], [3.1688, 9.5064, 9.5064], [4.7532, 11.0908, 11.0908], [6.3376, -0.0, -0.0], [7.922, 1.5844, 1.5844], [6.3376, -0.0, 3.1688], [7.922, 1.5844, 4.7532], [6.3376, -0.0, 6.3376], [7.922, 1.5844, 7.922], [6.3376, -0.0, 9.5064], [7.922, 1.5844, 11.0908], [6.3376, 3.1688, -0.0], [7.922, 4.7532, 1.5844], [6.3376, 3.1688, 3.1688], [7.922, 4.7532, 4.7532], [6.3376, 3.1688, 6.3376], [7.922, 4.7532, 7.922], [6.3376, 3.1688, 9.5064], [7.922, 4.7532, 11.0908], [6.3376, 6.3376, -0.0], [7.922, 7.922, 1.5844], [6.3376, 6.3376, 3.1688], [7.922, 7.922, 4.7532], [6.3376, 6.3376, 6.3376], [7.922, 7.922, 7.922], [6.3376, 6.3376, 9.5064], [7.922, 7.922, 11.0908], [6.3376, 9.5064, -0.0], [7.922, 11.0908, 1.5844], [6.3376, 9.5064, 3.1688], [7.922, 11.0908, 4.7532], [6.3376, 9.5064, 6.3376], [7.922, 11.0908, 7.922], [6.3376, 9.5064, 9.5064], [7.922, 11.0908, 11.0908], [9.5064, -0.0, -0.0], [11.0908, 1.5844, 1.5844], [9.5064, -0.0, 3.1688], [11.0908, 1.5844, 4.7532], [9.5064, -0.0, 6.3376], [11.0908, 1.5844, 7.922], [9.5064, -0.0, 9.5064], [11.0908, 1.5844, 11.0908], [9.5064, 3.1688, -0.0], [11.0908, 4.7532, 1.5844], [9.5064, 3.1688, 3.1688], [11.0908, 4.7532, 4.7532], [9.5064, 3.1688, 6.3376], [11.0908, 4.7532, 7.922], [9.5064, 3.1688, 9.5064], [11.0908, 4.7532, 11.0908], [9.5064, 6.3376, -0.0], [11.0908, 7.922, 1.5844], [9.5064, 6.3376, 3.1688], [11.0908, 7.922, 4.7532], [9.5064, 6.3376, 6.3376], [11.0908, 7.922, 7.922], [9.5064, 6.3376, 9.5064], [11.0908, 7.922, 11.0908], [9.5064, 9.5064, -0.0], [11.0908, 11.0908, 1.5844], [9.5064, 9.5064, 3.1688], [11.0908, 11.0908, 4.7532], [9.5064, 9.5064, 6.3376], [11.0908, 11.0908, 7.922], [9.5064, 9.5064, 9.5064], [11.0908, 11.0908, 11.0908]]}}, {"cell": "grain with one Tl", "site": "in place of one W, 14 neighbours at 2.82–3.16 Å and the next at 4.50", "energy_from_the_grain_eV": 0.0, "k_mesh": [6, 6, 6], "energy_eV": -1331911.9030753165, "stress_GPa": [[-0.7377, -0.0, -0.0], [-0.0, -0.7377, -0.0], [-0.0, -0.0, -0.7377]], "total_site_moment_bohr_magnetons": 0.0, "start_made_by": "relaxation in the learned potential PET-OMat", "start_angstrom": {"symbols": ["Tl", "W", "W", "W", "W", "W", "W", "W", "W", "W", "W", "W", "W", "W", "W", "W", "W", "W", "W", "W", "W", "W", "W", "W", "W", "W", "W", "W", "W", "W", "W", "W", "W", "W", "W", "W", "W", "W", "W", "W", "W", "W", "W", "W", "W", "W", "W", "W", "W", "W", "W", "W", "W", "W", "W", "W", "W", "W", "W", "W", "W", "W", "W", "W", "W", "W", "W", "W", "W", "W", "W", "W", "W", "W", "W", "W", "W", "W", "W", "W", "W", "W", "W", "W", "W", "W", "W", "W", "W", "W", "W", "W", "W", "W", "W", "W", "W", "W", "W", "W", "W", "W", "W", "W", "W", "W", "W", "W", "W", "W", "W", "W", "W", "W", "W", "W", "W", "W", "W", "W", "W", "W", "W", "W", "W", "W", "W", "W"], "cell": [[12.6752, 0.0, 0.0], [0.0, 12.6752, 0.0], [0.0, 0.0, 12.6752]], "positions": [[0.000457, 0.001355, 0.004553], [1.626055, 1.626953, 1.63015], [0.000457, 0.001355, 3.170424], [1.585986, 1.586884, 4.766721], [0.000457, 0.001355, 6.342153], [1.585986, 1.586884, 7.917584], [0.000457, 0.001355, 9.513882], [1.626055, 1.626953, 11.054155], [0.000457, 3.167226, 0.004553], [1.585986, 4.763524, 1.590081], [0.000457, 3.175763, 3.17896], [1.585111, 4.755345, 4.758542], [0.000457, 3.169864, 6.342153], [1.585111, 4.755345, 7.925763], [0.000457, 3.175763, 9.505345], [1.585986, 4.763524, 11.094224], [0.000457, 6.338955, 0.004553], [1.585986, 7.914387, 1.590081], [0.000457, 6.338955, 3.173061], [1.585111, 7.922566, 4.758542], [0.000457, 6.338955, 6.342153], [1.585111, 7.922566, 7.925763], [0.000457, 6.338955, 9.511244], [1.585986, 7.914387, 11.094224], [0.000457, 9.510685, 0.004553], [1.626055, 11.050958, 1.63015], [0.000457, 9.502148, 3.17896], [1.585986, 11.091027, 4.766721], [0.000457, 9.508047, 6.342153], [1.585986, 11.091027, 7.917584], [0.000457, 9.502148, 9.505345], [1.626055, 11.050958, 11.054155], [3.166328, 0.001355, 0.004553], [4.762626, 1.586884, 1.590081], [3.174865, 0.001355, 3.17896], [4.754446, 1.586009, 4.758542], [3.168966, 0.001355, 6.342153], [4.754446, 1.586009, 7.925763], [3.174865, 0.001355, 9.505345], [4.762626, 1.586884, 11.094224], [3.174865, 3.175763, 0.004553], [4.754446, 4.755345, 1.589206], [3.174521, 3.175419, 3.178616], [4.75559, 4.756488, 4.759685], [3.170347, 3.171246, 6.342153], [4.75559, 4.756488, 7.92462], [3.174521, 3.175419, 9.505689], [4.754446, 4.755345, 11.095099], [3.168966, 6.338955, 0.004553], [4.754446, 7.922566, 1.589206], [3.170347, 6.338955, 3.174443], [4.75559, 7.921423, 4.759685], [3.171123, 6.338955, 6.342153], [4.75559, 7.921423, 7.92462], [3.170347, 6.338955, 9.509863], [4.754446, 7.922566, 11.095099], [3.174865, 9.502148, 0.004553], [4.762626, 11.091027, 1.590081], [3.174521, 9.502492, 3.178616], [4.754446, 11.091902, 4.758542], [3.170347, 9.506665, 6.342153], [4.754446, 11.091902, 7.925763], [3.174521, 9.502492, 9.505689], [4.762626, 11.091027, 11.094224], [6.338057, 0.001355, 0.004553], [7.913489, 1.586884, 1.590081], [6.338057, 0.001355, 3.173061], [7.921668, 1.586009, 4.758542], [6.338057, 0.001355, 6.342153], [7.921668, 1.586009, 7.925763], [6.338057, 0.001355, 9.511244], [7.913489, 1.586884, 11.094224], [6.338057, 3.169864, 0.004553], [7.921668, 4.755345, 1.589206], [6.338057, 3.171246, 3.174443], [7.920524, 4.756488, 4.759685], [6.338057, 3.172021, 6.342153], [7.920524, 4.756488, 7.92462], [6.338057, 3.171246, 9.509863], [7.921668, 4.755345, 11.095099], [6.338057, 6.338955, 0.004553], [7.921668, 7.922566, 1.589206], [6.338057, 6.338955, 3.175219], [7.920524, 7.921423, 4.759685], [6.338057, 6.338955, 6.342153], [7.920524, 7.921423, 7.92462], [6.338057, 6.338955, 9.509087], [7.921668, 7.922566, 11.095099], [6.338057, 9.508047, 0.004553], [7.913489, 11.091027, 1.590081], [6.338057, 9.506665, 3.174443], [7.921668, 11.091902, 4.758542], [6.338057, 9.505889, 6.342153], [7.921668, 11.091902, 7.925763], [6.338057, 9.506665, 9.509863], [7.913489, 11.091027, 11.094224], [9.509786, 0.001355, 0.004553], [11.05006, 1.626953, 1.63015], [9.50125, 0.001355, 3.17896], [11.090129, 1.586884, 4.766721], [9.507149, 0.001355, 6.342153], [11.090129, 1.586884, 7.917584], [9.50125, 0.001355, 9.505345], [11.05006, 1.626953, 11.054155], [9.50125, 3.175763, 0.004553], [11.090129, 4.763524, 1.590081], [9.501594, 3.175419, 3.178616], [11.091004, 4.755345, 4.758542], [9.505767, 3.171246, 6.342153], [11.091004, 4.755345, 7.925763], [9.501594, 3.175419, 9.505689], [11.090129, 4.763524, 11.094224], [9.507149, 6.338955, 0.004553], [11.090129, 7.914387, 1.590081], [9.505767, 6.338955, 3.174443], [11.091004, 7.922566, 4.758542], [9.504991, 6.338955, 6.342153], [11.091004, 7.922566, 7.925763], [9.505767, 6.338955, 9.509863], [11.090129, 7.914387, 11.094224], [9.50125, 9.502148, 0.004553], [11.05006, 11.050958, 1.63015], [9.501594, 9.502492, 3.178616], [11.090129, 11.091027, 4.766721], [9.505767, 9.506665, 6.342153], [11.090129, 11.091027, 7.917584], [9.501594, 9.502492, 9.505689], [11.05006, 11.050958, 11.054155]]}, "relaxed_by_dft_angstrom": {"symbols": ["Tl", "W", "W", "W", "W", "W", "W", "W", "W", "W", "W", "W", "W", "W", "W", "W", "W", "W", "W", "W", "W", "W", "W", "W", "W", "W", "W", "W", "W", "W", "W", "W", "W", "W", "W", "W", "W", "W", "W", "W", "W", "W", "W", "W", "W", "W", "W", "W", "W", "W", "W", "W", "W", "W", "W", "W", "W", "W", "W", "W", "W", "W", "W", "W", "W", "W", "W", "W", "W", "W", "W", "W", "W", "W", "W", "W", "W", "W", "W", "W", "W", "W", "W", "W", "W", "W", "W", "W", "W", "W", "W", "W", "W", "W", "W", "W", "W", "W", "W", "W", "W", "W", "W", "W", "W", "W", "W", "W", "W", "W", "W", "W", "W", "W", "W", "W", "W", "W", "W", "W", "W", "W", "W", "W", "W", "W", "W", "W"], "cell": [[12.6752, 0.0, 0.0], [0.0, 12.6752, 0.0], [0.0, 0.0, 12.6752]], "positions": [[0.000457, 0.001355, 0.004553], [1.629651, 1.630549, 1.633747], [0.000457, 0.001355, 3.161384], [1.586063, 1.586961, 4.767257], [0.000457, 0.001355, 6.342153], [1.586063, 1.586961, 7.917048], [0.000457, 0.001355, 9.522922], [1.629651, 1.630549, 11.050559], [0.000457, 3.158186, 0.004553], [1.586063, 4.76406, 1.590158], [0.000457, 3.180114, 3.183311], [1.585301, 4.755586, 4.758784], [0.000457, 3.170885, 6.342153], [1.585301, 4.755586, 7.925522], [0.000457, 3.180114, 9.500994], [1.586063, 4.76406, 11.094147], [0.000457, 6.338955, 0.004553], [1.586063, 7.913851, 1.590158], [0.000457, 6.338955, 3.174083], [1.585301, 7.922324, 4.758784], [0.000457, 6.338955, 6.342153], [1.585301, 7.922324, 7.925522], [0.000457, 6.338955, 9.510223], [1.586063, 7.913851, 11.094147], [0.000457, 9.519724, 0.004553], [1.629651, 11.047361, 1.633747], [0.000457, 9.497797, 3.183311], [1.586063, 11.09095, 4.767257], [0.000457, 9.507025, 6.342153], [1.586063, 11.09095, 7.917048], [0.000457, 9.497797, 9.500994], [1.629651, 11.047361, 11.050559], [3.157288, 0.001355, 0.004553], [4.763161, 1.586961, 1.590158], [3.179216, 0.001355, 3.183311], [4.754688, 1.5862, 4.758784], [3.169987, 0.001355, 6.342153], [4.754688, 1.5862, 7.925522], [3.179216, 0.001355, 9.500994], [4.763161, 1.586961, 11.094147], [3.179216, 3.180114, 0.004553], [4.754688, 4.755586, 1.589397], [3.174918, 3.175816, 3.179013], [4.755451, 4.756349, 4.759546], [3.170183, 3.171081, 6.342153], [4.755451, 4.756349, 7.924759], [3.174918, 3.175816, 9.505292], [4.754688, 4.755586, 11.094908], [3.169987, 6.338955, 0.004553], [4.754688, 7.922324, 1.589397], [3.170183, 6.338955, 3.174279], [4.755451, 7.921562, 4.759546], [3.173465, 6.338955, 6.342153], [4.755451, 7.921562, 7.924759], [3.170183, 6.338955, 9.510027], [4.754688, 7.922324, 11.094908], [3.179216, 9.497797, 0.004553], [4.763161, 11.09095, 1.590158], [3.174918, 9.502095, 3.179013], [4.754688, 11.091711, 4.758784], [3.170183, 9.50683, 6.342153], [4.754688, 11.091711, 7.925522], [3.174918, 9.502095, 9.505292], [4.763161, 11.09095, 11.094147], [6.338057, 0.001355, 0.004553], [7.912953, 1.586961, 1.590158], [6.338057, 0.001355, 3.174083], [7.921426, 1.5862, 4.758784], [6.338057, 0.001355, 6.342153], [7.921426, 1.5862, 7.925522], [6.338057, 0.001355, 9.510223], [7.912953, 1.586961, 11.094147], [6.338057, 3.170885, 0.004553], [7.921426, 4.755586, 1.589397], [6.338057, 3.171081, 3.174279], [7.920664, 4.756349, 4.759546], [6.338057, 3.174363, 6.342153], [7.920664, 4.756349, 7.924759], [6.338057, 3.171081, 9.510027], [7.921426, 4.755586, 11.094908], [6.338057, 6.338955, 0.004553], [7.921426, 7.922324, 1.589397], [6.338057, 6.338955, 3.17756], [7.920664, 7.921562, 4.759546], [6.338057, 6.338955, 6.342153], [7.920664, 7.921562, 7.924759], [6.338057, 6.338955, 9.506745], [7.921426, 7.922324, 11.094908], [6.338057, 9.507025, 0.004553], [7.912953, 11.09095, 1.590158], [6.338057, 9.50683, 3.174279], [7.921426, 11.091711, 4.758784], [6.338057, 9.503548, 6.342153], [7.921426, 11.091711, 7.925522], [6.338057, 9.50683, 9.510027], [7.912953, 11.09095, 11.094147], [9.518826, 0.001355, 0.004553], [11.046463, 1.630549, 1.633747], [9.496898, 0.001355, 3.183311], [11.090052, 1.586961, 4.767257], [9.506127, 0.001355, 6.342153], [11.090052, 1.586961, 7.917048], [9.496898, 0.001355, 9.500994], [11.046463, 1.630549, 11.050559], [9.496898, 3.180114, 0.004553], [11.090052, 4.76406, 1.590158], [9.501197, 3.175816, 3.179013], [11.090813, 4.755586, 4.758784], [9.505931, 3.171081, 6.342153], [11.090813, 4.755586, 7.925522], [9.501197, 3.175816, 9.505292], [11.090052, 4.76406, 11.094147], [9.506127, 6.338955, 0.004553], [11.090052, 7.913851, 1.590158], [9.505931, 6.338955, 3.174279], [11.090813, 7.922324, 4.758784], [9.50265, 6.338955, 6.342153], [11.090813, 7.922324, 7.925522], [9.505931, 6.338955, 9.510027], [11.090052, 7.913851, 11.094147], [9.496898, 9.497797, 0.004553], [11.046463, 11.047361, 1.633747], [9.501197, 9.502095, 3.179013], [11.090052, 11.09095, 4.767257], [9.505931, 9.50683, 6.342153], [11.090052, 11.09095, 7.917048], [9.501197, 9.502095, 9.505292], [11.046463, 11.047361, 11.050559]]}}, {"cell": "clean Σ3(111) tilt boundary", "k_mesh": [5, 5, 2], "energy_eV": -998118.0298213629, "stress_GPa": [[3.2011, 0.0045, -0.0], [0.0045, 3.2063, 0.0], [-0.0, 0.0, 0.6049]], "total_site_moment_bohr_magnetons": 0.0, "start_made_by": "relaxation in the learned potential PET-OMat", "start_angstrom": {"symbols": ["W", "W", "W", "W", "W", "W", "W", "W", "W", "W", "W", "W", "W", "W", "W", "W", "W", "W", "W", "W", "W", "W", "W", "W", "W", "W", "W", "W", "W", "W", "W", "W", "W", "W", "W", "W", "W", "W", "W", "W", "W", "W", "W", "W", "W", "W", "W", "W", "W", "W", "W", "W", "W", "W", "W", "W", "W", "W", "W", "W", "W", "W", "W", "W", "W", "W", "W", "W", "W", "W", "W", "W", "W", "W", "W", "W", "W", "W", "W", "W", "W", "W", "W", "W", "W", "W", "W", "W", "W", "W", "W", "W", "W", "W", "W", "W"], "cell": [[8.96272, -0.0, -0.0], [4.48136, 7.761943, -0.0], [-2.24068, 1.293657, 22.683283]], "positions": [[3.373783, 1.951391, 17.48035], [5.614534, 3.245007, 18.725477], [7.855053, 4.538757, 19.48855], [3.374066, 1.951228, 20.377689], [5.614447, 3.245057, 21.345914], [7.854928, 4.538829, 22.229298], [1.132801, 0.657908, 0.478503], [3.373283, 1.95168, 1.361887], [5.613664, 3.245509, 2.330112], [1.132676, 0.65798, 3.219251], [3.373195, 1.95173, 3.982324], [5.613946, 3.245346, 5.227451], [5.614208, 3.245195, 16.236951], [3.373164, 4.539063, 15.473301], [3.37325, 1.951699, 14.583852], [5.613972, 3.245331, 13.614098], [3.37338, 4.538938, 12.741907], [3.373524, 1.95154, 11.819066], [5.614205, 3.245197, 10.888735], [1.132989, 0.657799, 9.965894], [3.373757, 1.951406, 9.093703], [5.614479, 3.245039, 8.123949], [1.133206, 0.657674, 7.2345], [3.373521, 1.951542, 6.47085], [5.614463, 5.832362, 17.48035], [7.855214, 7.125979, 18.725477], [10.095733, 8.419729, 19.48855], [5.614745, 5.832199, 20.377689], [7.855127, 7.126029, 21.345914], [10.095608, 8.419801, 22.229298], [3.373481, 4.538879, 0.478503], [5.613963, 5.832651, 1.361887], [7.854344, 7.126481, 2.330112], [3.373356, 4.538952, 3.219251], [5.613875, 5.832702, 3.982324], [7.854626, 7.126318, 5.227451], [7.854888, 7.126167, 16.236951], [5.613844, 8.420034, 15.473301], [5.61393, 5.83267, 14.583852], [7.854652, 7.126303, 13.614098], [5.61406, 8.419909, 12.741907], [5.614204, 5.832512, 11.819066], [7.854885, 7.126169, 10.888735], [3.373669, 4.538771, 9.965894], [5.614437, 5.832377, 9.093703], [7.855159, 7.12601, 8.123949], [3.373886, 4.538646, 7.2345], [5.614201, 5.832514, 6.47085], [-1.107577, 1.951391, 17.48035], [1.133174, 3.245007, 18.725477], [3.373693, 4.538757, 19.48855], [-1.107294, 1.951228, 20.377689], [1.133087, 3.245057, 21.345914], [3.373568, 4.538829, 22.229298], [5.614161, 0.657908, 0.478503], [7.854642, 1.95168, 1.361887], [10.095024, 3.245509, 2.330112], [5.614036, 0.65798, 3.219251], [7.854555, 1.95173, 3.982324], [10.095306, 3.245346, 5.227451], [1.132848, 3.245195, 16.236951], [7.854524, 4.539063, 15.473301], [7.85461, 1.951699, 14.583852], [1.132612, 3.245331, 13.614098], [7.85474, 4.538938, 12.741907], [7.854884, 1.95154, 11.819066], [1.132845, 3.245197, 10.888735], [5.614349, 0.657799, 9.965894], [7.855117, 1.951406, 9.093703], [1.133119, 3.245039, 8.123949], [5.614566, 0.657674, 7.2345], [7.854881, 1.951542, 6.47085], [1.133103, 5.832362, 17.48035], [3.373854, 7.125979, 18.725477], [5.614373, 8.419729, 19.48855], [1.133386, 5.832199, 20.377689], [3.373767, 7.126029, 21.345914], [5.614248, 8.419801, 22.229298], [7.854841, 4.538879, 0.478503], [10.095322, 5.832651, 1.361887], [12.335704, 7.126481, 2.330112], [7.854716, 4.538952, 3.219251], [10.095235, 5.832702, 3.982324], [12.335986, 7.126318, 5.227451], [3.373528, 7.126167, 16.236951], [10.095204, 8.420034, 15.473301], [10.09529, 5.83267, 14.583852], [3.373292, 7.126303, 13.614098], [10.09542, 8.419909, 12.741907], [10.095564, 5.832512, 11.819066], [3.373525, 7.126169, 10.888735], [7.855029, 4.538771, 9.965894], [10.095797, 5.832377, 9.093703], [3.373799, 7.12601, 8.123949], [7.855245, 4.538646, 7.2345], [10.095561, 5.832514, 6.47085]]}, "relaxed_by_dft_angstrom": {"symbols": ["W", "W", "W", "W", "W", "W", "W", "W", "W", "W", "W", "W", "W", "W", "W", "W", "W", "W", "W", "W", "W", "W", "W", "W", "W", "W", "W", "W", "W", "W", "W", "W", "W", "W", "W", "W", "W", "W", "W", "W", "W", "W", "W", "W", "W", "W", "W", "W", "W", "W", "W", "W", "W", "W", "W", "W", "W", "W", "W", "W", "W", "W", "W", "W", "W", "W", "W", "W", "W", "W", "W", "W", "W", "W", "W", "W", "W", "W", "W", "W", "W", "W", "W", "W", "W", "W", "W", "W", "W", "W", "W", "W", "W", "W", "W", "W"], "cell": [[8.96272, 0.0, 0.0], [4.48136, 7.761943, 0.0], [-2.24068, 1.293657, 22.683283]], "positions": [[3.37345, 1.951583, 17.48807], [5.614173, 3.245215, 18.728719], [7.8549, 4.538845, 19.471028], [3.373553, 1.951524, 20.388191], [5.614162, 3.245222, 21.335154], [7.854886, 4.538853, 22.244527], [1.132843, 0.657884, 0.463274], [3.373567, 1.951516, 1.372647], [5.614177, 3.245213, 2.31961], [1.132829, 0.657892, 3.236773], [3.373556, 1.951522, 3.979082], [5.61428, 3.245154, 5.219731], [5.614155, 3.245226, 16.237531], [3.373458, 4.538893, 15.479676], [3.373469, 1.951572, 14.577424], [5.614112, 3.245251, 13.626086], [3.373487, 4.538876, 12.730171], [3.373558, 1.951521, 11.828872], [5.614171, 3.245217, 10.878929], [1.132883, 0.657861, 9.97763], [3.373617, 1.951486, 9.081715], [5.614261, 3.245165, 8.130377], [1.132911, 0.657844, 7.228125], [3.373575, 1.951511, 6.47027], [5.61413, 5.832555, 17.48807], [7.854853, 7.126187, 18.728719], [10.09558, 8.419817, 19.471028], [5.614233, 5.832495, 20.388191], [7.854842, 7.126193, 21.335154], [10.095566, 8.419825, 22.244527], [3.373523, 4.538855, 0.463274], [5.614247, 5.832487, 1.372647], [7.854857, 7.126185, 2.31961], [3.373509, 4.538863, 3.236773], [5.614236, 5.832494, 3.979082], [7.85496, 7.126125, 5.219731], [7.854835, 7.126198, 16.237531], [5.614138, 8.419864, 15.479676], [5.614149, 5.832544, 14.577424], [7.854792, 7.126222, 13.626086], [5.614167, 8.419848, 12.730171], [5.614238, 5.832492, 11.828872], [7.854851, 7.126188, 10.878929], [3.373563, 4.538832, 9.97763], [5.614297, 5.832458, 9.081715], [7.854941, 7.126136, 8.130377], [3.373591, 4.538816, 7.228125], [5.614255, 5.832483, 6.47027], [-1.10791, 1.951583, 17.48807], [1.132813, 3.245215, 18.728719], [3.37354, 4.538845, 19.471028], [-1.107807, 1.951524, 20.388191], [1.132802, 3.245222, 21.335154], [3.373526, 4.538853, 22.244527], [5.614203, 0.657884, 0.463274], [7.854927, 1.951516, 1.372647], [10.095537, 3.245213, 2.31961], [5.614189, 0.657892, 3.236773], [7.854916, 1.951522, 3.979082], [10.09564, 3.245154, 5.219731], [1.132795, 3.245226, 16.237531], [7.854818, 4.538893, 15.479676], [7.854829, 1.951572, 14.577424], [1.132752, 3.245251, 13.626086], [7.854847, 4.538876, 12.730171], [7.854918, 1.951521, 11.828872], [1.132811, 3.245217, 10.878929], [5.614243, 0.657861, 9.97763], [7.854977, 1.951486, 9.081715], [1.132901, 3.245165, 8.130377], [5.614271, 0.657844, 7.228125], [7.854935, 1.951511, 6.47027], [1.13277, 5.832555, 17.48807], [3.373493, 7.126187, 18.728719], [5.61422, 8.419817, 19.471028], [1.132873, 5.832495, 20.388191], [3.373482, 7.126193, 21.335154], [5.614206, 8.419825, 22.244527], [7.854883, 4.538855, 0.463274], [10.095607, 5.832487, 1.372647], [12.336217, 7.126185, 2.31961], [7.854869, 4.538863, 3.236773], [10.095596, 5.832494, 3.979082], [12.33632, 7.126125, 5.219731], [3.373475, 7.126198, 16.237531], [10.095498, 8.419864, 15.479676], [10.095509, 5.832544, 14.577424], [3.373432, 7.126222, 13.626086], [10.095527, 8.419848, 12.730171], [10.095598, 5.832492, 11.828872], [3.373491, 7.126188, 10.878929], [7.854923, 4.538832, 9.97763], [10.095657, 5.832458, 9.081715], [3.373581, 7.126136, 8.130377], [7.854951, 4.538816, 7.228125], [10.095615, 5.832483, 6.47027]]}}, {"cell": "Σ3(111) tilt boundary with one Tl", "site": "in place of one W, 0.0 Å from site 3, 14 neighbours at 2.93–3.28 Å and the next at 4.48", "energy_from_the_grain_eV": -1.963, "k_mesh": [5, 5, 2], "energy_eV": -999177.9375326013, "stress_GPa": [[2.1872, 0.0019, -0.0024], [0.0019, 2.1893, 0.0014], [-0.0024, 0.0014, -0.1307]], "total_site_moment_bohr_magnetons": 0.0, "start_made_by": "relaxation in the learned potential PET-OMat", "start_angstrom": {"symbols": ["W", "W", "W", "W", "W", "W", "W", "W", "W", "W", "W", "W", "W", "W", "W", "W", "W", "W", "W", "W", "W", "W", "W", "W", "W", "W", "W", "W", "W", "W", "W", "W", "W", "W", "W", "W", "W", "W", "W", "W", "W", "W", "W", "W", "W", "W", "W", "W", "W", "W", "W", "W", "W", "W", "W", "W", "W", "W", "W", "Tl", "W", "W", "W", "W", "W", "W", "W", "W", "W", "W", "W", "W", "W", "W", "W", "W", "W", "W", "W", "W", "W", "W", "W", "W", "W", "W", "W", "W", "W", "W", "W", "W", "W", "W", "W", "W"], "cell": [[8.96272, 0.0, 0.0], [4.48136, 7.761943, 0.0], [-2.24068, 1.293657, 22.683283]], "positions": [[3.374845, 1.955218, 17.491187], [5.615625, 3.248515, 18.730004], [7.856304, 4.542475, 19.465675], [3.375355, 1.954926, 20.383916], [5.615842, 3.248901, 21.331634], [7.856605, 4.542301, 22.23604], [1.134535, 0.662663, 0.455904], [3.381963, 1.95111, 1.36141], [5.616212, 3.263893, 2.297161], [1.134856, 0.658163, 3.239678], [3.434646, 1.920693, 3.959701], [5.615545, 3.270789, 5.223936], [5.614066, 3.249914, 16.242913], [3.373568, 4.543429, 15.488759], [3.373927, 1.955749, 14.588656], [5.614444, 3.249765, 13.636547], [3.372973, 4.542473, 12.743013], [3.374066, 1.95567, 11.842088], [5.614674, 3.253874, 10.89511], [1.13326, 0.66324, 9.994127], [3.380826, 1.951765, 9.102409], [5.614309, 3.264159, 8.162418], [1.132455, 0.658946, 7.235357], [3.430726, 1.922957, 6.500771], [5.615274, 5.836336, 17.491839], [7.856567, 7.129942, 18.730004], [10.097314, 8.423257, 19.468225], [5.616956, 5.835364, 20.384854], [7.856342, 7.129561, 21.331634], [10.100996, 8.421131, 22.237122], [3.374076, 4.541663, 0.455904], [5.615862, 5.835996, 1.374435], [7.843543, 7.121745, 2.297161], [3.378135, 4.543634, 3.239678], [5.616258, 5.835768, 3.986446], [7.837239, 7.118874, 5.223936], [7.854577, 7.130592, 16.242913], [5.614111, 8.424163, 15.488759], [5.614519, 5.836772, 14.58818], [7.854896, 7.13034, 13.636547], [5.614642, 8.425157, 12.743013], [5.614826, 5.836594, 11.842032], [7.851451, 7.128085, 10.89511], [3.372939, 4.542478, 9.994127], [5.614633, 5.836706, 9.089499], [7.842362, 7.12326, 8.162418], [3.376254, 4.545322, 7.235357], [5.613889, 5.837135, 6.473893], [-1.106512, 1.954968, 17.491808], [1.134775, 3.248523, 18.730131], [3.375001, 4.542782, 19.46813], [-1.106021, 1.95598, 20.384856], [1.13415, 3.248885, 21.33167], [3.375308, 4.546634, 22.236947], [5.615936, 0.661325, 0.450649], [7.849477, 1.951097, 1.361258], [10.097432, 3.24856, 2.283203], [5.615717, 0.661451, 3.230823], [7.798993, 1.920867, 3.958061], [10.097631, 3.248445, 5.223588], [1.13269, 3.249728, 16.24278], [7.854694, 4.543406, 15.488779], [7.855, 1.955705, 14.588736], [1.133037, 3.249529, 13.637428], [7.856415, 4.542413, 12.74301], [7.855424, 1.955632, 11.842147], [1.133247, 3.249406, 10.895475], [5.614627, 0.66208, 9.998469], [7.847984, 1.95167, 9.10252], [1.132749, 3.249695, 8.175694], [5.613988, 0.662448, 7.241642], [7.797576, 1.923231, 6.499853], [1.134384, 5.836313, 17.491808], [3.375167, 7.129662, 18.730157], [5.615387, 8.423245, 19.46813], [1.133753, 5.835383, 20.384856], [3.374993, 7.129762, 21.332129], [5.612205, 8.421053, 22.236947], [7.857739, 4.541648, 0.456155], [10.097091, 5.844079, 1.361258], [12.351215, 7.121968, 2.297702], [7.854417, 4.543565, 3.240436], [10.098028, 5.902914, 3.958061], [12.357276, 7.118468, 5.224296], [3.373433, 7.130663, 16.242899], [10.095444, 8.424337, 15.488904], [10.095861, 5.836992, 14.588736], [3.373985, 7.130344, 13.636502], [10.095996, 8.424019, 12.743779], [10.096138, 5.836661, 11.842147], [3.377943, 7.128059, 10.895079], [7.856208, 4.542532, 9.994063], [10.095848, 5.845085, 9.10252], [3.386182, 7.123302, 8.162355], [7.851716, 4.545125, 7.23528], [10.095273, 5.902959, 6.499853]]}, "relaxed_by_dft_angstrom": {"symbols": ["W", "W", "W", "W", "W", "W", "W", "W", "W", "W", "W", "W", "W", "W", "W", "W", "W", "W", "W", "W", "W", "W", "W", "W", "W", "W", "W", "W", "W", "W", "W", "W", "W", "W", "W", "W", "W", "W", "W", "W", "W", "W", "W", "W", "W", "W", "W", "W", "W", "W", "W", "W", "W", "W", "W", "W", "W", "W", "W", "Tl", "W", "W", "W", "W", "W", "W", "W", "W", "W", "W", "W", "W", "W", "W", "W", "W", "W", "W", "W", "W", "W", "W", "W", "W", "W", "W", "W", "W", "W", "W", "W", "W", "W", "W", "W", "W"], "cell": [[8.96272, 0.0, 0.0], [4.48136, 7.761943, 0.0], [-2.24068, 1.293657, 22.683283]], "positions": [[3.37434, 1.955511, 17.493035], [5.61367, 3.246775, 18.728157], [7.856304, 4.542476, 19.46845], [3.37546, 1.954864, 20.381967], [5.612222, 3.246626, 21.33252], [7.856665, 4.542268, 22.228058], [1.134615, 0.665619, 0.461986], [3.385858, 1.948861, 1.355349], [5.615808, 3.260445, 2.306552], [1.134491, 0.660363, 3.23125], [3.43447, 1.920794, 3.957832], [5.615276, 3.282048, 5.223936], [5.61591, 3.250846, 16.243212], [3.373901, 4.543668, 15.492064], [3.374753, 1.955272, 14.593329], [5.614353, 3.251166, 13.636063], [3.372241, 4.541971, 12.748622], [3.376001, 1.954552, 11.841688], [5.614465, 3.253771, 10.898727], [1.133145, 0.666433, 9.988057], [3.385749, 1.948924, 9.107819], [5.614583, 3.260326, 8.153521], [1.133323, 0.661083, 7.238972], [3.431978, 1.922233, 6.501625], [5.614874, 5.836567, 17.489035], [7.857097, 7.132504, 18.728157], [10.098618, 8.422504, 19.46924], [5.618185, 5.834655, 20.376827], [7.856502, 7.133834, 21.33252], [10.101895, 8.420612, 22.232652], [3.371557, 4.540115, 0.461986], [5.615813, 5.836024, 1.37805], [7.846327, 7.123818, 2.306552], [3.376046, 4.542851, 3.23125], [5.615616, 5.836138, 3.984369], [7.827353, 7.113478, 5.223936], [7.854692, 7.12853, 16.243212], [5.61407, 8.423755, 15.492064], [5.613854, 5.837156, 14.586984], [7.853636, 7.129717, 13.636063], [5.61471, 8.426042, 12.748622], [5.614558, 5.836749, 11.831694], [7.851436, 7.128319, 10.898727], [3.370117, 4.540981, 9.988057], [5.614498, 5.836783, 9.085953], [7.845819, 7.124939, 8.153521], [3.374839, 4.543502, 7.238972], [5.614803, 5.836608, 6.475911], [-1.106979, 1.955032, 17.492833], [1.136869, 3.247315, 18.727695], [3.375426, 4.54404, 19.468682], [-1.106117, 1.957249, 20.377534], [1.138219, 3.246536, 21.332355], [3.375305, 4.547661, 22.232415], [5.615774, 0.661418, 0.455889], [7.845973, 1.948843, 1.355038], [10.097248, 3.248667, 2.292302], [5.61566, 0.661484, 3.227282], [7.797008, 1.920782, 3.957393], [10.096384, 3.249165, 5.226467], [1.131777, 3.250255, 16.242429], [7.85517, 4.543131, 15.490063], [7.854205, 1.954648, 14.591659], [1.133255, 3.249401, 13.635142], [7.856724, 4.542234, 12.748036], [7.852954, 1.954654, 11.841404], [1.133102, 3.24949, 10.903297], [5.614548, 0.662126, 9.996073], [7.84349, 1.948754, 9.107547], [1.133342, 3.249351, 8.168059], [5.614692, 0.662043, 7.241592], [7.79737, 1.922154, 6.501238], [1.134095, 5.836686, 17.492833], [3.374891, 7.129821, 18.731932], [5.614511, 8.422249, 19.468682], [1.132606, 5.834831, 20.377534], [3.375234, 7.129623, 21.341201], [5.611314, 8.420543, 22.232415], [7.860125, 4.54027, 0.462161], [10.097291, 5.84824, 1.355038], [12.348119, 7.123755, 2.306466], [7.855349, 4.543028, 3.230831], [10.09711, 5.904675, 3.957393], [12.36539, 7.113783, 5.223997], [3.374331, 7.130145, 16.246422], [10.096291, 8.423848, 15.491679], [10.09638, 5.838208, 14.591659], [3.375245, 7.129617, 13.63606], [10.095683, 8.424199, 12.747885], [10.095749, 5.839289, 11.841404], [3.377541, 7.128291, 10.899095], [7.859046, 4.540893, 9.987798], [10.096126, 5.850435, 9.107547], [3.383298, 7.124968, 8.153381], [7.854562, 4.543482, 7.238993], [10.096103, 5.903676, 6.501238]]}}, {"cell": "Σ3(111) tilt boundary with one Tl", "site": "in place of one W, 0.4 Å from site 2, 3 neighbours at 2.73 Å and the next at 2.94", "energy_from_the_grain_eV": -1.419, "k_mesh": [5, 5, 2], "energy_eV": -999177.3925261704, "stress_GPa": [[2.1711, 0.0013, -0.0012], [0.0013, 2.1726, 0.0007], [-0.0012, 0.0007, -0.1622]], "total_site_moment_bohr_magnetons": 0.0, "start_made_by": "relaxation in the learned potential PET-OMat", "start_angstrom": {"symbols": ["W", "W", "W", "W", "W", "W", "W", "W", "W", "Tl", "W", "W", "W", "W", "W", "W", "W", "W", "W", "W", "W", "W", "W", "W", "W", "W", "W", "W", "W", "W", "W", "W", "W", "W", "W", "W", "W", "W", "W", "W", "W", "W", "W", "W", "W", "W", "W", "W", "W", "W", "W", "W", "W", "W", "W", "W", "W", "W", "W", "W", "W", "W", "W", "W", "W", "W", "W", "W", "W", "W", "W", "W", "W", "W", "W", "W", "W", "W", "W", "W", "W", "W", "W", "W", "W", "W", "W", "W", "W", "W", "W", "W", "W", "W", "W", "W"], "cell": [[8.96272, 0.0, 0.0], [4.48136, 7.761943, 0.0], [-2.24068, 1.293657, 22.683283]], "positions": [[3.374901, 1.954382, 17.486197], [5.620186, 3.246184, 18.723738], [7.855811, 4.541226, 19.470977], [3.374805, 1.958295, 20.381073], [5.612348, 3.250711, 21.324649], [7.856066, 4.54489, 22.243438], [1.134376, 0.66144, 0.450439], [3.365, 1.950132, 1.355623], [5.615687, 3.248783, 2.263624], [1.134625, 0.661297, 3.804188], [3.484187, 2.017912, 3.978749], [5.614945, 3.249211, 5.205266], [5.614098, 3.2497, 16.235341], [3.374073, 4.542979, 15.480125], [3.374453, 1.955162, 14.579383], [5.614964, 3.249201, 13.626808], [3.374471, 4.54275, 12.73249], [3.374683, 1.955371, 11.833007], [5.615071, 3.249139, 10.881096], [1.133654, 0.661857, 9.988717], [3.374492, 1.955642, 9.088638], [5.614941, 3.249214, 8.121822], [1.133031, 0.662216, 7.256145], [3.361382, 1.948687, 6.480016], [5.616277, 5.836561, 17.486197], [7.855969, 7.129985, 18.72867], [10.09782, 8.424499, 19.470977], [5.612842, 5.834688, 20.381073], [7.855788, 7.130088, 21.331989], [10.094774, 8.422446, 22.243438], [3.371165, 4.544658, 0.442145], [5.615008, 5.847261, 1.355623], [7.863062, 7.125889, 2.317041], [3.377783, 4.540836, 3.217089], [5.615902, 5.710152, 3.978749], [7.901191, 7.103875, 5.233675], [7.855356, 7.130338, 16.238936], [5.614564, 8.42406, 15.481299], [5.615379, 5.836559, 14.579383], [7.855858, 7.130048, 13.628606], [5.615169, 8.423711, 12.734588], [5.615313, 5.836255, 11.833007], [7.856598, 7.129621, 10.882986], [3.376376, 4.541649, 9.981911], [5.614981, 5.836284, 9.088638], [7.858256, 7.128664, 8.139717], [3.377348, 4.541088, 7.234409], [5.61445, 5.851116, 6.480016], [-1.106464, 1.955189, 17.488964], [1.129146, 3.246163, 18.72392], [3.374424, 4.542776, 19.456445], [-1.106581, 1.955258, 20.403053], [1.136441, 3.250709, 21.324634], [3.374844, 4.542533, 22.237688], [5.61552, 0.657655, 0.442081], [7.865991, 1.94957, 1.3554], [10.09674, 3.256339, 2.318469], [5.615258, 0.664947, 3.216826], [7.747549, 2.017951, 3.976928], [10.09736, 3.300765, 5.235023], [1.133789, 3.249839, 16.235594], [7.855271, 4.542877, 15.480924], [7.855621, 1.955556, 14.57889], [1.133559, 3.249494, 13.627593], [7.855766, 4.542742, 12.732686], [7.855743, 1.955486, 11.832923], [1.133749, 3.250092, 10.882723], [5.615095, 0.664114, 9.982055], [7.855359, 1.955707, 9.088268], [1.133299, 3.252494, 8.139738], [5.614378, 0.666565, 7.234128], [7.867842, 1.948501, 6.478885], [1.133434, 5.836613, 17.486152], [3.374684, 7.135551, 18.72392], [5.613881, 8.424454, 19.471223], [1.136612, 5.834778, 20.381119], [3.374396, 7.12696, 21.324634], [5.617364, 8.422443, 22.243731], [7.859586, 4.544492, 0.442081], [10.097025, 5.83611, 1.371865], [12.331029, 7.126242, 2.318469], [7.853141, 4.541072, 3.216826], [10.096617, 5.836346, 3.984707], [12.292866, 7.103492, 5.235023], [3.373823, 7.129692, 16.235594], [10.09612, 8.424142, 15.480924], [10.096042, 5.836678, 14.579383], [3.374007, 7.130064, 13.627593], [10.096485, 8.423782, 12.732686], [10.096468, 5.836431, 11.832594], [3.373584, 7.129601, 10.882723], [7.85378, 4.54163, 9.982055], [10.096194, 5.836589, 9.086417], [3.37128, 7.128789, 8.139738], [7.851297, 4.541024, 7.234128], [10.095391, 5.837054, 6.474113]]}, "relaxed_by_dft_angstrom": {"symbols": ["W", "W", "W", "W", "W", "W", "W", "W", "W", "Tl", "W", "W", "W", "W", "W", "W", "W", "W", "W", "W", "W", "W", "W", "W", "W", "W", "W", "W", "W", "W", "W", "W", "W", "W", "W", "W", "W", "W", "W", "W", "W", "W", "W", "W", "W", "W", "W", "W", "W", "W", "W", "W", "W", "W", "W", "W", "W", "W", "W", "W", "W", "W", "W", "W", "W", "W", "W", "W", "W", "W", "W", "W", "W", "W", "W", "W", "W", "W", "W", "W", "W", "W", "W", "W", "W", "W", "W", "W", "W", "W", "W", "W", "W", "W", "W", "W"], "cell": [[8.96272, 0.0, 0.0], [4.48136, 7.761943, 0.0], [-2.24068, 1.293657, 22.683283]], "positions": [[3.374581, 1.95332, 17.487983], [5.62524, 3.243267, 18.718943], [7.856419, 4.544003, 19.477789], [3.374902, 1.958947, 20.37326], [5.611271, 3.251332, 21.328386], [7.856159, 4.544641, 22.232372], [1.134051, 0.661628, 0.445341], [3.358752, 1.945928, 1.359617], [5.615529, 3.248874, 2.26666], [1.134185, 0.661551, 3.690859], [3.485317, 2.019396, 3.988678], [5.615317, 3.248996, 5.180939], [5.610999, 3.251489, 16.23404], [3.374658, 4.542641, 15.479523], [3.374171, 1.954702, 14.582915], [5.614681, 3.249363, 13.623549], [3.374206, 4.542903, 12.737351], [3.372831, 1.954435, 11.833224], [5.614687, 3.24936, 10.886982], [1.133479, 0.661958, 9.981237], [3.377327, 1.957269, 9.096068], [5.61474, 3.249329, 8.110551], [1.133242, 0.662095, 7.273315], [3.35118, 1.941889, 6.486577], [5.617038, 5.837369, 17.487983], [7.855959, 7.12999, 18.722237], [10.095719, 8.422584, 19.477789], [5.612326, 5.834277, 20.37326], [7.856093, 7.129912, 21.333072], [10.095037, 8.422491, 22.232372], [3.373808, 4.543132, 0.447154], [5.615525, 5.854773, 1.359617], [7.870486, 7.121603, 2.320591], [3.373806, 4.543133, 3.195162], [5.615183, 5.708431, 3.988678], [7.890018, 7.110326, 5.240596], [7.856172, 7.129867, 16.234573], [5.613287, 8.424797, 15.483386], [5.615636, 5.837033, 14.582915], [7.85593, 7.130006, 13.629526], [5.614253, 8.424239, 12.740381], [5.615197, 5.838327, 11.833224], [7.857158, 7.129297, 10.889838], [3.379318, 4.539951, 9.982275], [5.61499, 5.833016, 9.096068], [7.860691, 7.127258, 8.148477], [3.377253, 4.541143, 7.239767], [5.615237, 5.863351, 6.486577], [-1.107125, 1.955571, 17.500202], [1.124246, 3.242702, 18.719361], [3.374507, 4.542728, 19.455316], [-1.106497, 1.955209, 20.394679], [1.138327, 3.251202, 21.328465], [3.374811, 4.542553, 22.233834], [5.615539, 0.660378, 0.447136], [7.872179, 1.945997, 1.359282], [10.096739, 3.265444, 2.32028], [5.615386, 0.660508, 3.195188], [7.745601, 2.019076, 3.988459], [10.096584, 3.288603, 5.239713], [1.137591, 3.252418, 16.234439], [7.855124, 4.541004, 15.482587], [7.85547, 1.955643, 14.585937], [1.133504, 3.249913, 13.627135], [7.855305, 4.542168, 12.737932], [7.856803, 1.954874, 11.833304], [1.133575, 3.251269, 10.89021], [5.614893, 0.667903, 9.982134], [7.852549, 1.95733, 9.096558], [1.133724, 3.255298, 8.148185], [5.615162, 0.665423, 7.240536], [7.878757, 1.942199, 6.485912], [1.132, 5.837441, 17.486033], [3.375232, 7.141525, 18.719361], [5.616729, 8.42281, 19.478162], [1.137456, 5.834291, 20.373018], [3.374912, 7.12508, 21.328465], [5.617316, 8.422471, 22.232755], [7.857238, 4.543113, 0.447136], [10.096884, 5.836191, 1.355537], [12.323144, 7.121691, 2.32028], [7.857049, 4.543181, 3.195188], [10.096954, 5.836151, 4.000661], [12.30301, 7.110245, 5.239713], [3.373491, 7.12511, 16.234439], [10.097669, 8.425206, 15.482587], [10.095223, 5.83715, 14.580623], [3.373617, 7.129902, 13.627135], [10.096752, 8.424467, 12.737932], [10.095882, 5.83677, 11.831346], [3.372478, 7.129163, 10.89021], [7.850397, 4.53991, 9.982134], [10.096266, 5.836548, 9.09703], [3.369063, 7.127019, 8.148185], [7.85268, 4.540918, 7.240536], [10.096042, 5.836677, 6.486324]]}}, {"cell": "clean Σ5(310) tilt boundary", "k_mesh": [4, 3, 2], "energy_eV": -1122879.6833611936, "stress_GPa": [[5.3505, -0.0, -0.0], [-0.0, 3.3657, -0.0], [-0.0, -0.0, 0.2856]], "total_site_moment_bohr_magnetons": 0.0, "start_made_by": "relaxation in the learned potential PET-OMat", "start_angstrom": {"symbols": ["W", "W", "W", "W", "W", "W", "W", "W", "W", "W", "W", "W", "W", "W", "W", "W", "W", "W", "W", "W", "W", "W", "W", "W", "W", "W", "W", "W", "W", "W", "W", "W", "W", "W", "W", "W", "W", "W", "W", "W", "W", "W", "W", "W", "W", "W", "W", "W", "W", "W", "W", "W", "W", "W", "W", "W", "W", "W", "W", "W", "W", "W", "W", "W", "W", "W", "W", "W", "W", "W", "W", "W", "W", "W", "W", "W", "W", "W", "W", "W", "W", "W", "W", "W", "W", "W", "W", "W", "W", "W", "W", "W", "W", "W", "W", "W", "W", "W", "W", "W", "W", "W", "W", "W", "W", "W", "W", "W"], "cell": [[9.5064, 0.0, 0.0], [0.0, 10.020625, -0.0], [0.0, 0.0, 18.675206]], "positions": [[2.373036, 4.049415, 14.532093], [3.667235, 2.016267, 15.774028], [3.725442, 5.015273, 16.673245], [2.123932, 3.023642, 17.701114], [0.545757, 0.999343, 0.038928], [3.714557, 4.023416, 1.012449], [2.123932, 1.999118, 2.02547], [2.141042, 5.017799, 3.053339], [3.667235, 3.006492, 3.952556], [1.078836, 2.016267, 13.290159], [2.605029, 0.00496, 12.390942], [2.622139, 3.023642, 11.363073], [1.031514, 0.999343, 10.350052], [8.953514, 9.033728, 9.376531], [2.622139, 1.999118, 8.363511], [1.020629, 0.007487, 7.335642], [1.078836, 3.006492, 6.436425], [2.373036, 0.973344, 5.19449], [3.957436, 9.059728, 14.532093], [5.251635, 7.02658, 15.774028], [5.309842, 0.00496, 16.673245], [3.708332, 8.033954, 17.701114], [2.130157, 6.009656, 0.038928], [5.298957, 9.033728, 1.012449], [3.708332, 7.00943, 2.02547], [3.725442, 0.007487, 3.053339], [5.251635, 8.016805, 3.952556], [2.663236, 7.02658, 13.290159], [4.189429, 5.015273, 12.390942], [4.206539, 8.033954, 11.363073], [2.615914, 6.009656, 10.350052], [1.031514, 4.023416, 9.376531], [4.206539, 7.00943, 8.363511], [2.605029, 5.017799, 7.335642], [2.663236, 8.016805, 6.436425], [3.957436, 5.983657, 5.19449], [5.541836, 4.049415, 14.532093], [6.836035, 2.016267, 15.774028], [6.894242, 5.015273, 16.673245], [5.292732, 3.023642, 17.701114], [3.714557, 0.999343, 0.038928], [6.883357, 4.023416, 1.012449], [5.292732, 1.999118, 2.02547], [5.309842, 5.017799, 3.053339], [6.836035, 3.006492, 3.952556], [4.247636, 2.016267, 13.290159], [5.773829, 0.00496, 12.390942], [5.790939, 3.023642, 11.363073], [4.200314, 0.999343, 10.350052], [2.615914, 9.033728, 9.376531], [5.790939, 1.999118, 8.363511], [4.189429, 0.007487, 7.335642], [4.247636, 3.006492, 6.436425], [5.541836, 0.973344, 5.19449], [7.126236, 9.059728, 14.532093], [8.420435, 7.02658, 15.774028], [8.478642, 0.00496, 16.673245], [6.877132, 8.033954, 17.701114], [5.298957, 6.009656, 0.038928], [8.467757, 9.033728, 1.012449], [6.877132, 7.00943, 2.02547], [6.894242, 0.007487, 3.053339], [8.420435, 8.016805, 3.952556], [5.832036, 7.02658, 13.290159], [7.358229, 5.015273, 12.390942], [7.375339, 8.033954, 11.363073], [5.784714, 6.009656, 10.350052], [4.200314, 4.023416, 9.376531], [7.375339, 7.00943, 8.363511], [5.773829, 5.017799, 7.335642], [5.832036, 8.016805, 6.436425], [7.126236, 5.983657, 5.19449], [8.710636, 4.049415, 14.532093], [0.498435, 2.016267, 15.774028], [0.556642, 5.015273, 16.673245], [8.461532, 3.023642, 17.701114], [6.883357, 0.999343, 0.038928], [0.545757, 4.023416, 1.012449], [8.461532, 1.999118, 2.02547], [8.478642, 5.017799, 3.053339], [0.498435, 3.006492, 3.952556], [7.416436, 2.016267, 13.290159], [8.942629, 0.00496, 12.390942], [8.959739, 3.023642, 11.363073], [7.369114, 0.999343, 10.350052], [5.784714, 9.033728, 9.376531], [8.959739, 1.999118, 8.363511], [7.358229, 0.007487, 7.335642], [7.416436, 3.006492, 6.436425], [8.710636, 0.973344, 5.19449], [0.788636, 9.059728, 14.532093], [2.082835, 7.02658, 15.774028], [2.141042, 0.00496, 16.673245], [0.539532, 8.033954, 17.701114], [8.467757, 6.009656, 0.038928], [2.130157, 9.033728, 1.012449], [0.539532, 7.00943, 2.02547], [0.556642, 0.007487, 3.053339], [2.082835, 8.016805, 3.952556], [9.000836, 7.02658, 13.290159], [1.020629, 5.015273, 12.390942], [1.037739, 8.033954, 11.363073], [8.953514, 6.009656, 10.350052], [7.369114, 4.023416, 9.376531], [1.037739, 7.00943, 8.363511], [8.942629, 5.017799, 7.335642], [9.000836, 8.016805, 6.436425], [0.788636, 5.983657, 5.19449]]}, "relaxed_by_dft_angstrom": {"symbols": ["W", "W", "W", "W", "W", "W", "W", "W", "W", "W", "W", "W", "W", "W", "W", "W", "W", "W", "W", "W", "W", "W", "W", "W", "W", "W", "W", "W", "W", "W", "W", "W", "W", "W", "W", "W", "W", "W", "W", "W", "W", "W", "W", "W", "W", "W", "W", "W", "W", "W", "W", "W", "W", "W", "W", "W", "W", "W", "W", "W", "W", "W", "W", "W", "W", "W", "W", "W", "W", "W", "W", "W", "W", "W", "W", "W", "W", "W", "W", "W", "W", "W", "W", "W", "W", "W", "W", "W", "W", "W", "W", "W", "W", "W", "W", "W", "W", "W", "W", "W", "W", "W", "W", "W", "W", "W", "W", "W"], "cell": [[9.5064, 0.0, 0.0], [0.0, 10.020625, 0.0], [0.0, 0.0, 18.675206]], "positions": [[2.373036, 4.037517, 14.532093], [3.594431, 2.003115, 15.765223], [3.662428, 5.007804, 16.67887], [2.076861, 3.022158, 17.704202], [0.490946, 1.002311, 0.036377], [3.659746, 4.020448, 1.015001], [2.076861, 2.000601, 2.022382], [2.078028, 5.025268, 3.047714], [3.594431, 3.019645, 3.961361], [1.15164, 2.003115, 13.298964], [2.668043, -0.002508, 12.385317], [2.66921, 3.022158, 11.359985], [1.086325, 1.002311, 10.352604], [9.008325, 9.030761, 9.37398], [2.66921, 2.000601, 8.366599], [1.083643, 0.014955, 7.341267], [1.15164, 3.019645, 6.42762], [2.373036, 0.985242, 5.19449], [3.957436, 9.047829, 14.532093], [5.178831, 7.013427, 15.765223], [5.246828, -0.002508, 16.67887], [3.661261, 8.032471, 17.704202], [2.075346, 6.012623, 0.036377], [5.244146, 9.030761, 1.015001], [3.661261, 7.010914, 2.022382], [3.662428, 0.014955, 3.047714], [5.178831, 8.029957, 3.961361], [2.73604, 7.013427, 13.298964], [4.252443, 5.007804, 12.385317], [4.25361, 8.032471, 11.359985], [2.670725, 6.012623, 10.352604], [1.086325, 4.020448, 9.37398], [4.25361, 7.010914, 8.366599], [2.668043, 5.025268, 7.341267], [2.73604, 8.029957, 6.42762], [3.957436, 5.995555, 5.19449], [5.541836, 4.037517, 14.532093], [6.763231, 2.003115, 15.765223], [6.831228, 5.007804, 16.67887], [5.245661, 3.022158, 17.704202], [3.659746, 1.002311, 0.036377], [6.828546, 4.020448, 1.015001], [5.245661, 2.000601, 2.022382], [5.246828, 5.025268, 3.047714], [6.763231, 3.019645, 3.961361], [4.32044, 2.003115, 13.298964], [5.836843, -0.002508, 12.385317], [5.83801, 3.022158, 11.359985], [4.255125, 1.002311, 10.352604], [2.670725, 9.030761, 9.37398], [5.83801, 2.000601, 8.366599], [4.252443, 0.014955, 7.341267], [4.32044, 3.019645, 6.42762], [5.541836, 0.985242, 5.19449], [7.126236, 9.047829, 14.532093], [8.347631, 7.013427, 15.765223], [8.415628, -0.002508, 16.67887], [6.830061, 8.032471, 17.704202], [5.244146, 6.012623, 0.036377], [8.412946, 9.030761, 1.015001], [6.830061, 7.010914, 2.022382], [6.831228, 0.014955, 3.047714], [8.347631, 8.029957, 3.961361], [5.90484, 7.013427, 13.298964], [7.421243, 5.007804, 12.385317], [7.42241, 8.032471, 11.359985], [5.839525, 6.012623, 10.352604], [4.255125, 4.020448, 9.37398], [7.42241, 7.010914, 8.366599], [5.836843, 5.025268, 7.341267], [5.90484, 8.029957, 6.42762], [7.126236, 5.995555, 5.19449], [8.710636, 4.037517, 14.532093], [0.425631, 2.003115, 15.765223], [0.493628, 5.007804, 16.67887], [8.414461, 3.022158, 17.704202], [6.828546, 1.002311, 0.036377], [0.490946, 4.020448, 1.015001], [8.414461, 2.000601, 2.022382], [8.415628, 5.025268, 3.047714], [0.425631, 3.019645, 3.961361], [7.48924, 2.003115, 13.298964], [9.005643, -0.002508, 12.385317], [9.00681, 3.022158, 11.359985], [7.423925, 1.002311, 10.352604], [5.839525, 9.030761, 9.37398], [9.00681, 2.000601, 8.366599], [7.421243, 0.014955, 7.341267], [7.48924, 3.019645, 6.42762], [8.710636, 0.985242, 5.19449], [0.788636, 9.047829, 14.532093], [2.010031, 7.013427, 15.765223], [2.078028, -0.002508, 16.67887], [0.492461, 8.032471, 17.704202], [8.412946, 6.012623, 0.036377], [2.075346, 9.030761, 1.015001], [0.492461, 7.010914, 2.022382], [0.493628, 0.014955, 3.047714], [2.010031, 8.029957, 3.961361], [9.07364, 7.013427, 13.298964], [1.083643, 5.007804, 12.385317], [1.08481, 8.032471, 11.359985], [9.008325, 6.012623, 10.352604], [7.423925, 4.020448, 9.37398], [1.08481, 7.010914, 8.366599], [9.005643, 5.025268, 7.341267], [9.07364, 8.029957, 6.42762], [0.788636, 5.995555, 5.19449]]}}, {"cell": "Σ5(310) tilt boundary with one Tl", "site": "in place of one W, 0.2 Å from site 2, 14 neighbours at 2.73–3.44 Å and the next at 4.13", "energy_from_the_grain_eV": -1.293, "k_mesh": [4, 3, 2], "energy_eV": -1123938.908861526, "stress_GPa": [[4.6308, 0.0, 0.092], [0.0, 2.7768, 0.0], [0.092, 0.0, -0.9082]], "total_site_moment_bohr_magnetons": 0.0, "start_made_by": "relaxation in the learned potential PET-OMat", "start_angstrom": {"symbols": ["W", "W", "W", "W", "W", "W", "W", "W", "W", "W", "W", "W", "W", "W", "W", "W", "W", "W", "W", "W", "W", "W", "W", "W", "W", "W", "W", "W", "W", "W", "W", "W", "W", "W", "W", "W", "W", "W", "W", "W", "W", "W", "W", "W", "W", "W", "W", "W", "W", "W", "W", "W", "W", "W", "W", "W", "W", "W", "W", "W", "W", "W", "W", "W", "W", "W", "W", "W", "W", "W", "W", "Tl", "W", "W", "W", "W", "W", "W", "W", "W", "W", "W", "W", "W", "W", "W", "W", "W", "W", "W", "W", "W", "W", "W", "W", "W", "W", "W", "W", "W", "W", "W", "W", "W", "W", "W", "W", "W"], "cell": [[9.5064, 0.0, 0.0], [0.0, 10.020625, 0.0], [0.0, 0.0, 18.675206]], "positions": [[2.374177, 4.038368, 14.537868], [3.598876, 2.003752, 15.769044], [3.666067, 5.009743, 16.675704], [2.082926, 3.022188, 17.696973], [0.498433, 1.005186, 0.039219], [3.661597, 4.019385, 1.008969], [2.083798, 2.010271, 2.024497], [2.078329, 5.032855, 3.047374], [3.600837, 3.029038, 3.967578], [1.149478, 2.003752, 13.306694], [2.665251, -0.000313, 12.393533], [2.665427, 3.022188, 11.378763], [1.084507, 1.005258, 10.363019], [9.006776, 9.037391, 9.393053], [2.664555, 2.010271, 8.376034], [1.076959, 0.01792, 7.345301], [1.147517, 3.029038, 6.432954], [2.374177, 0.997079, 5.200265], [3.957746, 9.05373, 14.537038], [5.17991, 7.018224, 15.766299], [5.251002, 0.000484, 16.679479], [3.664559, 8.038142, 17.702071], [2.080447, 6.016676, 0.034655], [5.247977, 9.037391, 1.007479], [3.6637, 7.017593, 2.013615], [3.671395, 0.01792, 3.05523], [5.17066, 8.04703, 3.957641], [2.734867, 7.018015, 13.307224], [4.248201, 5.009859, 12.40141], [4.251212, 8.037603, 11.372077], [2.667906, 6.016676, 10.365877], [1.086756, 4.019385, 9.391563], [4.247919, 7.018959, 8.387508], [2.670024, 5.032855, 7.353157], [2.724669, 8.030767, 6.436452], [3.95411, 6.022955, 5.197411], [5.541991, 4.035063, 14.536939], [6.768063, 2.003037, 15.768764], [6.836277, 5.011139, 16.670648], [5.249602, 3.023408, 17.70279], [3.663845, 1.005258, 0.037513], [6.834205, 4.021623, 0.993367], [5.253257, 1.995013, 2.021774], [5.210952, 5.018701, 2.982742], [6.763846, 3.0096, 3.946079], [4.31702, 2.003051, 13.305604], [5.833352, 0.000519, 12.395214], [5.83508, 3.023187, 11.373253], [4.24992, 1.005186, 10.361313], [2.666542, 9.03586, 9.381691], [5.834863, 1.993577, 8.379965], [4.243258, 0.024103, 7.343845], [4.322999, 3.035194, 6.440787], [5.539684, 0.997842, 5.197635], [7.127377, 9.054602, 14.537868], [8.350825, 7.019044, 15.765103], [8.421402, 0.000519, 16.680522], [6.834408, 8.036372, 17.70359], [5.245717, 6.017598, 0.016557], [8.420905, 9.035037, 1.009601], [6.82741, 7.023615, 1.997124], [6.840874, 0.015042, 3.050935], [8.386566, 8.059735, 3.927142], [5.903929, 7.019044, 13.310634], [7.418477, 5.011139, 12.405089], [7.420345, 8.036372, 11.372147], [5.834844, 6.018447, 10.387828], [4.242139, 4.017195, 9.400979], [7.427343, 7.023615, 8.403407], [5.816044, 5.014617, 7.460142], [5.868188, 8.059735, 6.47339], [7.127377, 5.815729, 5.200265], [8.712763, 4.035063, 14.538798], [0.431334, 2.003051, 15.770134], [0.500153, 5.009859, 16.674327], [8.419673, 3.023187, 17.702484], [6.834723, 1.003009, 0.035319], [0.506214, 4.017195, 0.999553], [8.41989, 1.993577, 2.020566], [8.43871, 5.014617, 2.940389], [0.425355, 3.035194, 3.959745], [7.486691, 2.003037, 13.306973], [9.003752, 0.000484, 12.396257], [9.005151, 3.023408, 11.372946], [7.42003, 1.003009, 10.365212], [5.833848, 9.035037, 9.390931], [9.001496, 1.995013, 8.378757], [7.41388, 0.015042, 7.349596], [7.490908, 3.0096, 6.454453], [8.71507, 0.997842, 5.202896], [0.790608, 9.05373, 14.538699], [2.013487, 7.018015, 15.768513], [2.083103, -0.000313, 16.682204], [0.497141, 8.037603, 17.70366], [8.419909, 6.018447, 0.012704], [2.081811, 9.03586, 1.01884], [0.500434, 7.018959, 2.013023], [0.505096, 0.024103, 3.056685], [2.023685, 8.030767, 3.96408], [9.074844, 7.018224, 13.309439], [1.082287, 5.009743, 12.400033], [1.083794, 8.038142, 11.373666], [9.009036, 6.017598, 10.383975], [7.420548, 4.021623, 9.407164], [1.084653, 7.017593, 8.386916], [9.043802, 5.018701, 7.417788], [9.084094, 8.04703, 6.442891], [0.794244, 6.022955, 5.20312]]}, "relaxed_by_dft_angstrom": {"symbols": ["W", "W", "W", "W", "W", "W", "W", "W", "W", "W", "W", "W", "W", "W", "W", "W", "W", "W", "W", "W", "W", "W", "W", "W", "W", "W", "W", "W", "W", "W", "W", "W", "W", "W", "W", "W", "W", "W", "W", "W", "W", "W", "W", "W", "W", "W", "W", "W", "W", "W", "W", "W", "W", "W", "W", "W", "W", "W", "W", "W", "W", "W", "W", "W", "W", "W", "W", "W", "W", "W", "W", "Tl", "W", "W", "W", "W", "W", "W", "W", "W", "W", "W", "W", "W", "W", "W", "W", "W", "W", "W", "W", "W", "W", "W", "W", "W", "W", "W", "W", "W", "W", "W", "W", "W", "W", "W", "W", "W"], "cell": [[9.5064, 0.0, 0.0], [0.0, 10.020625, 0.0], [0.0, 0.0, 18.675206]], "positions": [[2.374177, 4.044023, 14.537869], [3.590899, 2.002526, 15.767152], [3.661314, 5.007388, 16.678767], [2.0749, 3.021144, 17.698973], [0.491425, 1.003855, 0.038384], [3.658352, 4.02185, 1.01378], [2.075341, 2.010213, 2.027162], [2.081337, 5.036733, 3.057048], [3.601755, 3.026244, 3.972264], [1.157454, 2.002526, 13.308585], [2.673525, -0.001526, 12.392614], [2.673453, 3.021144, 11.376764], [1.090604, 1.005962, 10.361361], [9.013658, 9.039896, 9.392452], [2.673012, 2.010213, 8.373369], [1.079824, 0.016627, 7.347], [1.146598, 3.026244, 6.428268], [2.374177, 0.991926, 5.200266], [3.958027, 9.051128, 14.536709], [5.173172, 7.017294, 15.766707], [5.243724, -0.001203, 16.681597], [3.657189, 8.036333, 17.701841], [2.074004, 6.015273, 0.033009], [5.241096, 9.039896, 1.008079], [3.653309, 7.021179, 2.012127], [3.66853, 0.016627, 3.053532], [5.156284, 8.047029, 3.960708], [2.740414, 7.016994, 13.30719], [4.25289, 5.009493, 12.401308], [4.258651, 8.036572, 11.373369], [2.674349, 6.015273, 10.367522], [1.090002, 4.02185, 9.386752], [4.256592, 7.0151, 8.383571], [2.667016, 5.036733, 7.343484], [2.736199, 8.038648, 6.437797], [3.945083, 6.021581, 5.20161], [5.542521, 4.036231, 14.535119], [6.758507, 2.001827, 15.767136], [6.831059, 5.009871, 16.670027], [5.242366, 3.021946, 17.702915], [3.657749, 1.005962, 0.039171], [6.831231, 4.019979, 0.991234], [5.248073, 1.999058, 2.025082], [5.220048, 5.031244, 2.995344], [6.763801, 3.010186, 3.949346], [4.324724, 2.002712, 13.307111], [5.839991, -0.000366, 12.393649], [5.842702, 3.023173, 11.377679], [4.256929, 1.003855, 10.362148], [2.674082, 9.034061, 9.382235], [5.840031, 1.998602, 8.381751], [4.253413, 0.023266, 7.347601], [4.324299, 3.036174, 6.442991], [5.535629, 0.998078, 5.195315], [7.127377, 9.053137, 14.537869], [8.342376, 7.020698, 15.76378], [8.414763, -0.000366, 16.682088], [6.827278, 8.035703, 17.704231], [5.240497, 6.01725, 0.019236], [8.414595, 9.035098, 1.011941], [6.815483, 7.024627, 2.001441], [6.837527, 0.017859, 3.056221], [8.368199, 8.050556, 3.935551], [5.912377, 7.020698, 13.311957], [7.423695, 5.009871, 12.40571], [7.427475, 8.035703, 11.371506], [5.842339, 6.018183, 10.388145], [4.245974, 4.016883, 9.40271], [7.439271, 7.024627, 8.39909], [5.821384, 5.013628, 7.463203], [5.886554, 8.050556, 6.46498], [7.127377, 5.810183, 5.200266], [8.712233, 4.036231, 14.540618], [0.423629, 2.002712, 15.768627], [0.495464, 5.009493, 16.674429], [8.412052, 3.023173, 17.698058], [6.827521, 1.003732, 0.036981], [0.50238, 4.016883, 0.997821], [8.414722, 1.998602, 2.01878], [8.43337, 5.013628, 2.937329], [0.424055, 3.036174, 3.95754], [7.496247, 2.001827, 13.308601], [9.011029, -0.001203, 12.39414], [9.012388, 3.021946, 11.372822], [7.427232, 1.003732, 10.36355], [5.840159, 9.035098, 9.38859], [9.00668, 1.999058, 8.37545], [7.417227, 0.017859, 7.34431], [7.490953, 3.010186, 6.451185], [8.719125, 0.998078, 5.205216], [0.790326, 9.051128, 14.539028], [2.00794, 7.016994, 15.768547], [2.074828, -0.001526, 16.683123], [0.489702, 8.036572, 17.702368], [8.412415, 6.018183, 0.012386], [2.074272, 9.034061, 1.018296], [0.491762, 7.0151, 2.01696], [0.49494, 0.023266, 3.05293], [2.012155, 8.038648, 3.962734], [9.081582, 7.017294, 13.30903], [1.087039, 5.007388, 12.39697], [1.091165, 8.036333, 11.373896], [9.014256, 6.01725, 10.381295], [7.423523, 4.019979, 9.409297], [1.095045, 7.021179, 8.388404], [9.034705, 5.031244, 7.405187], [9.098469, 8.047029, 6.439823], [0.803271, 6.021581, 5.198921]]}}, {"cell": "Σ5(310) tilt boundary with one Tl", "site": "in place of one W, 0.1 Å from site 1, with like sites only 2.57 Å apart, 13 neighbours at 2.64–3.49 Å and the next at 3.99", "energy_from_the_grain_eV": -1.107, "k_mesh": [4, 3, 2], "energy_eV": -1123938.7218926677, "stress_GPa": [[4.7185, 0.0424, -0.1751], [0.0424, 2.7781, 0.2467], [-0.1751, 0.2467, -0.9488]], "total_site_moment_bohr_magnetons": 0.0, "start_made_by": "relaxation in the learned potential PET-OMat", "start_angstrom": {"symbols": ["W", "W", "W", "W", "W", "W", "W", "W", "W", "W", "W", "W", "W", "W", "W", "W", "W", "W", "W", "W", "W", "W", "W", "W", "W", "W", "W", "W", "W", "W", "W", "W", "W", "W", "W", "W", "W", "W", "W", "W", "W", "W", "W", "W", "W", "W", "W", "W", "W", "W", "W", "W", "W", "W", "W", "W", "W", "W", "W", "W", "W", "W", "W", "W", "W", "W", "W", "W", "W", "W", "W", "W", "W", "W", "W", "W", "W", "W", "W", "W", "W", "W", "W", "W", "W", "W", "W", "W", "W", "W", "W", "Tl", "W", "W", "W", "W", "W", "W", "W", "W", "W", "W", "W", "W", "W", "W", "W", "W"], "cell": [[9.5064, 0.0, 0.0], [0.0, 10.020625, 0.0], [0.0, 0.0, 18.675206]], "positions": [[2.374575, 3.970786, 14.551823], [3.619767, 1.981809, 15.781712], [3.722669, 4.949261, 16.714827], [2.096322, 3.006801, 17.721829], [0.507477, 1.005609, 0.052917], [3.67869, 4.012411, 1.033861], [2.090712, 1.999345, 2.037703], [2.090211, 5.027033, 3.046671], [3.604771, 3.021993, 3.971129], [1.118891, 2.005741, 13.289975], [2.647703, 0.018432, 12.370508], [2.653013, 3.033973, 11.354057], [1.071218, 1.010052, 10.345572], [8.990452, 9.037161, 9.364547], [2.658208, 2.00595, 8.367001], [1.07254, 0.019024, 7.338841], [1.141279, 3.023427, 6.435715], [2.376187, 0.991881, 5.204341], [3.97558, 9.112756, 14.508002], [5.22905, 7.01078, 15.807183], [5.269594, -0.010459, 16.700298], [3.724331, 8.048505, 17.787471], [2.098141, 6.018149, 0.030313], [5.268275, 9.029131, 1.040832], [3.676346, 7.002045, 2.047709], [3.673954, 0.014818, 3.06429], [5.190462, 8.029406, 3.968961], [2.70711, 7.023977, 13.152775], [4.230983, 5.019968, 12.385709], [4.237766, 8.040553, 11.342994], [2.654964, 6.012048, 10.328278], [1.071425, 4.025549, 9.375605], [4.243584, 7.014891, 8.366068], [2.657744, 5.027099, 7.338343], [2.729348, 8.033576, 6.43196], [3.960947, 5.998281, 5.204469], [5.544563, 4.04684, 14.538834], [6.779474, 1.998982, 15.773734], [6.851428, 5.002449, 16.688797], [5.273594, 3.007966, 17.721978], [3.676303, 1.005667, 0.057322], [6.847193, 4.01439, 1.026823], [5.260639, 1.996676, 2.038055], [5.258725, 5.022957, 3.063951], [6.776052, 3.023176, 3.968425], [4.293619, 2.008871, 13.302152], [5.819003, 0.007442, 12.388537], [5.82157, 3.029888, 11.36465], [4.241659, 1.008437, 10.351734], [2.657141, 9.038822, 9.363025], [5.825761, 2.007432, 8.36913], [4.243363, 0.020057, 7.340871], [4.311592, 3.025518, 6.435929], [5.545373, 0.99366, 5.2041], [7.123805, 9.052424, 14.533756], [8.359967, 7.014373, 15.777833], [8.432635, -0.005768, 16.691501], [6.858214, 8.024916, 17.720137], [5.267493, 6.001279, 0.059599], [8.422507, 9.03157, 1.040359], [6.846035, 7.005971, 2.034328], [6.844167, 0.016553, 3.074403], [8.359713, 8.027939, 3.968148], [5.872352, 7.023367, 13.30906], [7.400572, 5.020948, 12.399423], [7.399954, 8.03701, 11.358363], [5.825128, 6.016839, 10.354958], [4.241503, 4.025413, 9.377037], [7.410158, 7.014753, 8.366814], [5.827417, 5.029683, 7.345717], [5.898091, 8.033265, 6.432487], [7.128863, 5.996353, 5.202222], [8.71725, 4.038434, 14.541317], [0.448561, 1.980774, 15.772551], [0.482873, 4.958071, 16.719253], [8.429374, 3.011831, 17.718546], [6.846448, 0.989839, 0.053952], [0.507684, 4.013434, 1.033011], [8.428938, 1.997775, 2.036142], [8.429598, 5.023194, 3.061591], [0.438022, 3.020788, 3.97014], [7.46838, 2.013773, 13.297772], [8.977435, 0.010042, 12.358147], [8.985077, 3.032164, 11.357057], [7.40471, 1.01096, 10.346391], [5.828895, 9.039638, 9.367465], [8.993524, 2.006348, 8.366928], [7.410835, 0.019115, 7.342191], [7.479249, 3.024367, 6.434898], [8.713332, 0.991197, 5.202221], [0.758962, 9.231855, 14.485606], [2.054532, 7.015849, 15.711673], [2.101582, -0.02183, 16.704103], [0.48471, 8.046616, 17.76455], [8.432377, 6.00353, 0.054763], [2.090738, 9.028911, 1.04289], [0.506379, 7.004649, 2.042506], [0.505822, 0.015139, 3.062521], [2.019966, 8.027259, 3.970256], [9.03142, 7.039702, 13.283535], [1.059686, 5.010989, 12.385757], [1.064081, 8.039439, 11.341089], [8.990334, 6.017187, 10.349329], [7.408643, 4.026283, 9.37855], [1.07226, 7.014081, 8.364457], [8.994325, 5.028574, 7.344364], [9.065928, 8.031715, 6.430365], [0.792044, 5.9929, 5.203646]]}, "relaxed_by_dft_angstrom": {"symbols": ["W", "W", "W", "W", "W", "W", "W", "W", "W", "W", "W", "W", "W", "W", "W", "W", "W", "W", "W", "W", "W", "W", "W", "W", "W", "W", "W", "W", "W", "W", "W", "W", "W", "W", "W", "W", "W", "W", "W", "W", "W", "W", "W", "W", "W", "W", "W", "W", "W", "W", "W", "W", "W", "W", "W", "W", "W", "W", "W", "W", "W", "W", "W", "W", "W", "W", "W", "W", "W", "W", "W", "W", "W", "W", "W", "W", "W", "W", "W", "W", "W", "W", "W", "W", "W", "W", "W", "W", "W", "W", "W", "Tl", "W", "W", "W", "W", "W", "W", "W", "W", "W", "W", "W", "W", "W", "W", "W", "W"], "cell": [[9.5064, 0.0, 0.0], [0.0, 10.020625, 0.0], [0.0, 0.0, 18.675206]], "positions": [[2.372711, 3.995911, 14.55748], [3.603553, 1.985442, 15.776051], [3.707136, 4.959862, 16.720106], [2.083154, 2.998266, 17.71902], [0.497031, 0.998293, 0.052541], [3.665472, 4.008339, 1.0337], [2.079236, 1.994605, 2.038539], [2.080437, 5.02396, 3.041924], [3.589367, 3.018447, 3.974513], [1.132494, 2.020386, 13.291536], [2.655542, 0.027663, 12.365773], [2.666071, 3.039553, 11.355977], [1.081711, 1.015601, 10.342425], [9.004519, 9.03918, 9.363132], [2.668276, 2.009186, 8.366645], [1.080966, 0.021716, 7.340657], [1.149866, 3.025363, 6.436619], [2.370564, 0.988973, 5.204538], [3.990516, 9.116407, 14.49279], [5.20554, 7.016457, 15.799605], [5.259946, -0.011703, 16.701714], [3.706366, 8.044023, 17.783663], [2.082935, 6.011392, 0.030065], [5.253723, 9.023547, 1.042882], [3.663898, 6.996751, 2.048634], [3.663642, 0.011655, 3.065254], [5.175815, 8.023364, 3.972285], [2.734495, 7.02515, 13.16194], [4.243417, 5.023053, 12.397855], [4.251744, 8.0446, 11.345041], [2.667769, 6.017003, 10.331498], [1.083748, 4.030225, 9.376297], [4.255167, 7.019162, 8.366621], [2.664546, 5.029342, 7.339295], [2.742607, 8.033944, 6.430404], [3.957636, 5.992305, 5.200509], [5.544813, 4.027512, 14.538929], [6.774662, 1.990829, 15.776329], [6.838861, 5.003428, 16.685974], [5.258823, 3.006033, 17.718947], [3.665529, 1.000154, 0.05465], [6.834512, 4.01023, 1.026372], [5.249361, 1.992777, 2.039527], [5.249725, 5.016216, 3.064395], [6.767726, 3.017994, 3.965246], [4.306129, 2.011162, 13.301907], [5.8318, 0.010898, 12.385002], [5.834059, 3.033149, 11.367117], [4.250986, 1.012426, 10.34936], [2.667319, 9.042575, 9.36414], [5.835675, 2.011337, 8.36737], [4.252983, 0.022811, 7.339887], [4.317416, 3.028497, 6.436054], [5.539641, 0.9995, 5.203901], [7.135228, 9.066735, 14.526778], [8.343751, 7.004025, 15.780399], [8.42391, -0.011952, 16.697645], [6.84359, 8.021235, 17.717791], [5.257882, 5.997532, 0.060873], [8.410731, 9.027269, 1.044092], [6.83366, 7.000987, 2.035492], [6.834872, 0.01068, 3.075444], [8.351777, 8.02093, 3.97079], [5.904272, 7.027653, 13.309213], [7.414272, 5.020537, 12.400568], [7.411137, 8.039699, 11.357575], [5.837904, 6.019874, 10.354775], [4.252236, 4.031089, 9.379243], [7.422222, 7.018261, 8.36447], [5.832148, 5.032553, 7.345923], [5.912063, 8.035064, 6.427091], [7.124049, 5.989691, 5.201054], [8.722406, 4.035014, 14.541258], [0.443362, 1.973675, 15.775579], [0.472382, 4.951993, 16.723628], [8.416537, 3.004684, 17.721667], [6.835483, 0.985625, 0.055005], [0.496265, 4.008609, 1.036086], [8.418547, 1.993649, 2.039168], [8.419369, 5.018086, 3.062206], [0.427774, 3.01517, 3.975384], [7.482764, 2.013288, 13.300486], [8.988915, 0.020313, 12.347164], [8.999326, 3.041244, 11.359371], [7.414985, 1.014406, 10.341585], [5.840922, 9.043364, 9.364189], [9.00313, 2.010466, 8.365737], [7.420125, 0.022542, 7.342612], [7.486229, 3.025579, 6.432293], [8.707628, 0.988138, 5.200138], [0.768091, 9.246711, 14.463479], [2.039408, 7.016636, 15.70472], [2.094839, -0.032854, 16.708728], [0.472862, 8.038296, 17.765637], [8.415159, 5.9982, 0.05763], [2.079052, 9.025235, 1.046931], [0.495527, 6.999519, 2.046994], [0.496045, 0.011521, 3.062643], [2.009881, 8.022138, 3.977184], [9.034724, 7.050617, 13.287378], [1.066271, 5.017621, 12.389071], [1.080525, 8.044797, 11.346798], [9.001514, 6.021422, 10.350508], [7.420885, 4.030564, 9.379347], [1.08378, 7.015438, 8.364301], [9.000748, 5.03195, 7.344783], [9.081116, 8.03417, 6.424898], [0.789974, 5.987833, 5.201579]]}}, {"cell": "Σ5(310) tilt boundary with one Tl", "site": "in place of one W, 0.1 Å from site 3, 13 neighbours at 2.75–3.25 Å and the next at 4.01", "energy_from_the_grain_eV": -0.726, "k_mesh": [4, 3, 2], "energy_eV": -1123938.3477545485, "stress_GPa": [[4.5495, -0.0352, 0.0775], [-0.0352, 2.5306, 0.0521], [0.0775, 0.0521, -0.714]], "total_site_moment_bohr_magnetons": 0.0, "start_made_by": "relaxation in the learned potential PET-OMat", "start_angstrom": {"symbols": ["W", "W", "W", "W", "W", "W", "W", "W", "W", "W", "W", "W", "W", "W", "W", "W", "W", "W", "W", "W", "W", "W", "W", "W", "W", "W", "W", "W", "W", "W", "W", "W", "W", "W", "W", "W", "W", "W", "W", "W", "W", "W", "W", "W", "W", "W", "W", "W", "W", "W", "W", "W", "W", "W", "W", "W", "W", "W", "W", "W", "W", "Tl", "W", "W", "W", "W", "W", "W", "W", "W", "W", "W", "W", "W", "W", "W", "W", "W", "W", "W", "W", "W", "W", "W", "W", "W", "W", "W", "W", "W", "W", "W", "W", "W", "W", "W", "W", "W", "W", "W", "W", "W", "W", "W", "W", "W", "W", "W"], "cell": [[9.5064, 0.0, 0.0], [0.0, 10.020625, 0.0], [0.0, 0.0, 18.675206]], "positions": [[2.37348, 4.041731, 14.533673], [3.597906, 2.008033, 15.763653], [3.666544, 5.013319, 16.675188], [2.082409, 3.025068, 17.701177], [0.500223, 1.005912, 0.027049], [3.660715, 4.025664, 1.008163], [2.086807, 2.003359, 2.020319], [2.084591, 5.020005, 3.045562], [3.604278, 3.014092, 3.965182], [1.148684, 2.005968, 13.300688], [2.664814, 0.001335, 12.393183], [2.665928, 3.026401, 11.369115], [1.080785, 1.005395, 10.363063], [9.005092, 9.03448, 9.381576], [2.660049, 2.004896, 8.386759], [1.084828, 0.01808, 7.355977], [1.154965, 3.027735, 6.434098], [2.384702, 0.97724, 5.202568], [3.957928, 9.048768, 14.535635], [5.183903, 7.018908, 15.766773], [5.250503, 0.003374, 16.670596], [3.664434, 8.03651, 17.702493], [2.079692, 6.021657, 0.026582], [5.225799, 9.017796, 0.989638], [3.658116, 7.004764, 2.015021], [3.662646, 0.011369, 3.04269], [5.087107, 7.957331, 3.987906], [2.732764, 7.015867, 13.29997], [4.249704, 5.011895, 12.392587], [4.251702, 8.036035, 11.366996], [2.667331, 6.016892, 10.363669], [1.08152, 4.024887, 9.385353], [4.252027, 7.01655, 8.374573], [2.655783, 5.033488, 7.369619], [2.737628, 8.027791, 6.428927], [3.950343, 5.958506, 5.212781], [5.543059, 4.041191, 14.532916], [6.768645, 2.00522, 15.770656], [6.835184, 5.011829, 16.673144], [5.248987, 3.029874, 17.691462], [3.662029, 1.006001, 0.028767], [6.832879, 4.035608, 1.005232], [5.226289, 2.03805, 1.989203], [5.252836, 5.019206, 3.04872], [6.77709, 3.031744, 3.944123], [4.318141, 2.00527, 13.302075], [5.834469, 0.001407, 12.391799], [5.836151, 3.026887, 11.37016], [4.252167, 1.005057, 10.363842], [2.664309, 9.029963, 9.389453], [5.833014, 2.006669, 8.387322], [4.243852, 0.021011, 7.365364], [4.299147, 3.032024, 6.450076], [5.49747, 1.037989, 5.33507], [7.126345, 9.051225, 14.534], [8.350762, 7.018788, 15.766016], [8.42025, 0.003293, 16.668316], [6.833594, 8.037039, 17.700197], [5.249161, 6.00932, 0.030674], [8.440123, 9.018176, 0.980968], [6.82585, 7.019663, 2.025807], [6.863538, 0.049166, 3.182703], [8.401167, 7.942371, 3.985292], [5.902112, 7.016265, 13.301828], [7.417783, 5.012954, 12.391088], [7.420201, 8.036612, 11.366691], [5.837307, 6.016601, 10.361494], [4.252302, 4.025842, 9.388748], [7.421814, 7.015032, 8.374113], [5.832477, 5.028311, 7.356963], [5.90558, 8.024673, 6.435247], [7.133558, 5.97346, 5.20118], [8.711151, 4.042594, 14.53238], [0.429829, 2.008989, 15.762793], [0.498125, 5.013293, 16.675468], [8.420052, 3.031142, 17.687775], [6.834173, 1.00246, 0.040955], [0.499925, 4.025135, 1.005828], [8.456931, 2.054735, 1.978084], [8.42391, 5.024487, 3.043818], [0.438714, 3.019525, 3.956729], [7.486768, 2.006073, 13.302461], [9.002022, 0.001649, 12.391364], [9.002864, 3.02674, 11.368682], [7.421038, 1.005957, 10.358393], [5.836387, 9.032217, 9.385223], [9.00205, 2.008315, 8.379884], [7.419578, 0.017266, 7.354845], [7.480131, 3.027492, 6.437203], [8.800097, 1.031363, 5.290335], [0.788234, 9.051551, 14.53502], [2.013351, 7.016231, 15.757817], [2.082211, -0.000393, 16.678285], [0.499085, 8.035313, 17.69832], [8.416125, 6.010982, 0.030186], [2.077331, 9.03369, 1.013589], [0.49921, 7.002866, 2.014464], [0.493738, 0.0131, 3.051435], [2.010881, 8.027844, 3.959443], [9.070395, 7.016825, 13.301767], [1.079803, 5.012632, 12.391387], [1.081194, 8.036637, 11.366485], [9.004548, 6.016848, 10.360089], [7.420819, 4.023653, 9.384023], [1.083542, 7.01623, 8.375277], [9.001897, 5.026864, 7.352191], [9.075823, 8.027911, 6.431113], [0.806595, 5.979363, 5.205412]]}, "relaxed_by_dft_angstrom": {"symbols": ["W", "W", "W", "W", "W", "W", "W", "W", "W", "W", "W", "W", "W", "W", "W", "W", "W", "W", "W", "W", "W", "W", "W", "W", "W", "W", "W", "W", "W", "W", "W", "W", "W", "W", "W", "W", "W", "W", "W", "W", "W", "W", "W", "W", "W", "W", "W", "W", "W", "W", "W", "W", "W", "W", "W", "W", "W", "W", "W", "W", "W", "Tl", "W", "W", "W", "W", "W", "W", "W", "W", "W", "W", "W", "W", "W", "W", "W", "W", "W", "W", "W", "W", "W", "W", "W", "W", "W", "W", "W", "W", "W", "W", "W", "W", "W", "W", "W", "W", "W", "W", "W", "W", "W", "W", "W", "W", "W", "W"], "cell": [[9.5064, 0.0, 0.0], [0.0, 10.020625, 0.0], [0.0, 0.0, 18.675206]], "positions": [[2.37178, 4.044861, 14.532655], [3.595623, 2.008952, 15.763502], [3.66351, 5.014682, 16.673791], [2.078515, 3.030714, 17.698618], [0.499749, 1.011553, 0.024404], [3.654593, 4.034642, 1.005449], [2.079458, 2.005298, 2.020756], [2.081229, 5.02307, 3.042981], [3.591944, 3.016564, 3.969658], [1.15326, 2.006082, 13.30152], [2.667861, 0.00012, 12.393705], [2.668067, 3.023944, 11.370818], [1.083325, 1.004769, 10.362693], [9.005072, 9.034407, 9.377354], [2.664714, 2.005908, 8.385242], [1.08227, 0.017743, 7.3579], [1.162198, 3.023991, 6.435411], [2.383122, 0.972684, 5.203445], [3.955769, 9.04484, 14.534372], [5.179278, 7.017007, 15.768682], [5.246492, 0.007039, 16.669091], [3.654474, 8.037344, 17.695938], [2.078446, 6.026804, 0.025383], [5.215479, 9.023793, 0.982011], [3.656977, 7.008403, 2.023311], [3.673801, 0.017282, 3.048124], [5.110397, 7.96654, 3.989945], [2.736916, 7.015514, 13.30209], [4.253536, 5.009304, 12.393317], [4.25463, 8.034408, 11.366197], [2.667008, 6.013667, 10.36593], [1.084668, 4.022702, 9.384874], [4.252495, 7.011637, 8.379395], [2.662366, 5.028749, 7.36535], [2.733032, 8.023115, 6.431774], [3.955618, 5.970197, 5.218923], [5.542014, 4.039415, 14.532778], [6.76514, 2.003358, 15.773571], [6.832031, 5.013502, 16.672682], [5.247201, 3.031598, 17.690232], [3.655419, 1.011929, 0.026875], [6.829936, 4.045028, 1.004901], [5.210741, 2.048702, 1.987879], [5.252736, 5.020297, 3.051676], [6.781455, 3.02422, 3.939673], [4.321437, 2.003724, 13.303853], [5.836967, -0.002147, 12.389878], [5.839185, 3.023387, 11.372033], [4.254669, 1.00258, 10.362008], [2.66693, 9.029412, 9.389675], [5.836685, 2.002186, 8.38555], [4.238879, 0.016102, 7.362775], [4.308181, 3.0275, 6.449111], [5.504658, 1.019878, 5.337647], [7.125548, 9.052389, 14.529561], [8.343296, 7.021933, 15.764666], [8.414316, 0.007002, 16.666801], [6.828249, 8.038974, 17.696023], [5.245651, 6.01583, 0.033076], [8.449477, 9.019782, 0.975785], [6.821288, 7.033157, 2.024246], [6.877795, 0.052459, 3.154707], [8.399062, 7.940772, 3.991712], [5.904767, 7.016461, 13.304676], [7.422062, 5.011666, 12.39299], [7.423177, 8.034153, 11.366669], [5.838809, 6.014513, 10.363642], [4.254843, 4.020884, 9.389137], [7.427252, 7.010809, 8.376141], [5.835366, 5.024756, 7.366716], [5.8923, 8.006271, 6.443951], [7.143374, 5.956776, 5.209722], [8.707606, 4.042401, 14.53321], [0.424557, 2.010078, 15.763229], [0.493701, 5.016131, 16.674381], [8.414991, 3.033411, 17.684745], [6.833088, 1.004126, 0.048091], [0.497683, 4.032043, 1.002988], [8.45036, 2.067089, 1.972264], [8.42012, 5.030335, 3.042831], [0.435066, 3.023559, 3.962093], [7.490815, 2.005132, 13.301826], [9.004848, 7.9e-05, 12.387914], [9.005105, 3.024271, 11.36987], [7.42329, 1.003619, 10.356164], [5.840136, 9.030399, 9.381633], [9.003693, 2.006926, 8.378037], [7.41189, 0.009712, 7.340727], [7.473462, 3.032353, 6.437718], [8.816169, 1.015899, 5.293343], [0.786175, 9.05601, 14.53282], [2.005077, 7.016793, 15.754691], [2.079189, 0.004443, 16.678944], [0.496641, 8.037774, 17.694124], [8.41247, 6.014413, 0.029178], [2.077983, 9.040249, 1.018297], [0.499308, 7.003957, 2.019056], [0.490156, 0.012911, 3.055405], [2.011836, 8.020663, 3.960897], [9.075996, 7.019256, 13.304918], [1.082251, 5.01032, 12.391577], [1.083528, 8.035311, 11.36671], [9.00633, 6.015296, 10.36105], [7.424566, 4.02072, 9.38633], [1.086976, 7.010737, 8.378552], [9.004699, 5.023473, 7.353632], [9.0801, 8.026902, 6.43135], [0.80547, 5.978091, 5.211814]]}}, {"cell": "clean Σ5(210) tilt boundary", "k_mesh": [4, 5, 2], "energy_eV": -873348.3189772194, "stress_GPa": [[3.3706, -0.0, -0.0], [-0.0, 5.5311, -0.2072], [-0.0, -0.2072, -0.4242]], "total_site_moment_bohr_magnetons": 0.0, "start_made_by": "relaxation in the learned potential PET-OMat", "start_angstrom": {"symbols": ["W", "W", "W", "W", "W", "W", "W", "W", "W", "W", "W", "W", "W", "W", "W", "W", "W", "W", "W", "W", "W", "W", "W", "W", "W", "W", "W", "W", "W", "W", "W", "W", "W", "W", "W", "W", "W", "W", "W", "W", "W", "W", "W", "W", "W", "W", "W", "W", "W", "W", "W", "W", "W", "W", "W", "W", "W", "W", "W", "W", "W", "W", "W", "W", "W", "W", "W", "W", "W", "W", "W", "W", "W", "W", "W", "W", "W", "W", "W", "W", "W", "W", "W", "W"], "cell": [[9.5064, 0.0, 0.0], [0.0, 7.085652, -0.0], [0.0, 3.306638, 20.520443]], "positions": [[3.970209, 3.600212, 15.519647], [0.779628, 8.123897, 16.835357], [2.358479, 5.814654, 17.08991], [0.761426, 3.705088, 18.057112], [2.355851, 8.637612, 18.879548], [0.770476, 6.485884, 19.421484], [2.352271, 4.395196, 20.117152], [0.767871, 5.997324, 0.43363], [2.354876, 3.906635, 1.129298], [0.771451, 1.754907, 1.671234], [2.345826, 6.687431, 2.49367], [0.774079, 4.577866, 3.460872], [2.364028, 2.268622, 3.715425], [8.723409, 6.792307, 5.031135], [2.373225, 8.440734, 14.781387], [0.788469, 6.260238, 14.281491], [2.377151, 4.167662, 13.43645], [0.790632, 9.103131, 12.713477], [2.374877, 6.957608, 12.073892], [0.790309, 4.85036, 11.343354], [2.374733, 2.725587, 10.60598], [0.790333, 7.666932, 9.944802], [2.374709, 5.542159, 9.207428], [0.790477, 3.434911, 8.47689], [2.375032, 1.289388, 7.837305], [0.792751, 6.224857, 7.114332], [2.372869, 4.132281, 6.269291], [0.788825, 1.951785, 5.769395], [7.139009, 3.600212, 15.519647], [3.948428, 8.123897, 16.835357], [5.527279, 5.814654, 17.08991], [3.930226, 3.705088, 18.057112], [5.524651, 8.637612, 18.879548], [3.939276, 6.485884, 19.421484], [5.521071, 4.395196, 20.117152], [3.936671, 5.997324, 0.43363], [5.523676, 3.906635, 1.129298], [3.940251, 1.754907, 1.671234], [5.514626, 6.687431, 2.49367], [3.942879, 4.577866, 3.460872], [5.532828, 2.268622, 3.715425], [2.385809, 6.792307, 5.031135], [5.542025, 8.440734, 14.781387], [3.957269, 6.260238, 14.281491], [5.545951, 4.167662, 13.43645], [3.959432, 9.103131, 12.713477], [5.543677, 6.957608, 12.073892], [3.959109, 4.85036, 11.343354], [5.543533, 2.725587, 10.60598], [3.959133, 7.666932, 9.944802], [5.543509, 5.542159, 9.207428], [3.959277, 3.434911, 8.47689], [5.543832, 1.289388, 7.837305], [3.961551, 6.224857, 7.114332], [5.541669, 4.132281, 6.269291], [3.957625, 1.951785, 5.769395], [0.801409, 3.600212, 15.519647], [7.117228, 8.123897, 16.835357], [8.696079, 5.814654, 17.08991], [7.099026, 3.705088, 18.057112], [8.693451, 8.637612, 18.879548], [7.108076, 6.485884, 19.421484], [8.689871, 4.395196, 20.117152], [7.105471, 5.997324, 0.43363], [8.692476, 3.906635, 1.129298], [7.109051, 1.754907, 1.671234], [8.683426, 6.687431, 2.49367], [7.111679, 4.577866, 3.460872], [8.701628, 2.268622, 3.715425], [5.554609, 6.792307, 5.031135], [8.710825, 8.440734, 14.781387], [7.126069, 6.260238, 14.281491], [8.714751, 4.167662, 13.43645], [7.128232, 9.103131, 12.713477], [8.712477, 6.957608, 12.073892], [7.127909, 4.85036, 11.343354], [8.712333, 2.725587, 10.60598], [7.127933, 7.666932, 9.944802], [8.712309, 5.542159, 9.207428], [7.128077, 3.434911, 8.47689], [8.712632, 1.289388, 7.837305], [7.130351, 6.224857, 7.114332], [8.710469, 4.132281, 6.269291], [7.126425, 1.951785, 5.769395]]}, "relaxed_by_dft_angstrom": {"symbols": ["W", "W", "W", "W", "W", "W", "W", "W", "W", "W", "W", "W", "W", "W", "W", "W", "W", "W", "W", "W", "W", "W", "W", "W", "W", "W", "W", "W", "W", "W", "W", "W", "W", "W", "W", "W", "W", "W", "W", "W", "W", "W", "W", "W", "W", "W", "W", "W", "W", "W", "W", "W", "W", "W", "W", "W", "W", "W", "W", "W", "W", "W", "W", "W", "W", "W", "W", "W", "W", "W", "W", "W", "W", "W", "W", "W", "W", "W", "W", "W", "W", "W", "W", "W"], "cell": [[9.5064, 0.0, 0.0], [0.0, 7.085652, 0.0], [0.0, 3.306638, 20.520443]], "positions": [[3.996915, 3.588903, 15.539296], [0.775267, 8.171619, 16.817255], [2.34788, 5.810677, 17.122332], [0.736823, 3.701571, 18.064305], [2.341086, 8.6205, 18.886133], [0.757346, 6.487982, 19.422564], [2.335511, 4.38627, 20.125752], [0.751111, 6.006249, 0.42503], [2.341746, 3.904537, 1.128218], [0.756686, 1.772019, 1.664649], [2.321223, 6.690948, 2.486477], [0.76348, 4.581842, 3.42845], [2.359667, 2.2209, 3.733527], [8.750115, 6.803617, 5.011486], [2.380183, 8.383916, 14.762069], [0.794782, 6.221426, 14.262288], [2.389247, 4.145923, 13.441897], [0.799712, 9.100869, 12.711982], [2.382005, 6.95183, 12.055969], [0.797826, 4.84338, 11.342468], [2.383155, 2.723658, 10.603787], [0.798755, 7.668861, 9.946995], [2.382226, 5.549139, 9.208314], [0.797605, 3.440689, 8.494813], [2.384112, 1.29165, 7.8388], [0.804847, 6.246596, 7.108885], [2.379182, 4.171093, 6.288494], [0.795783, 2.008603, 5.788713], [7.165715, 3.588903, 15.539296], [3.944067, 8.171619, 16.817255], [5.51668, 5.810677, 17.122332], [3.905623, 3.701571, 18.064305], [5.509886, 8.6205, 18.886133], [3.926146, 6.487982, 19.422564], [5.504311, 4.38627, 20.125752], [3.919911, 6.006249, 0.42503], [5.510546, 3.904537, 1.128218], [3.925486, 1.772019, 1.664649], [5.490023, 6.690948, 2.486477], [3.93228, 4.581842, 3.42845], [5.528467, 2.2209, 3.733527], [2.412515, 6.803617, 5.011486], [5.548983, 8.383916, 14.762069], [3.963582, 6.221426, 14.262288], [5.558047, 4.145923, 13.441897], [3.968512, 9.100869, 12.711982], [5.550805, 6.95183, 12.055969], [3.966626, 4.84338, 11.342468], [5.551955, 2.723658, 10.603787], [3.967555, 7.668861, 9.946995], [5.551026, 5.549139, 9.208314], [3.966405, 3.440689, 8.494813], [5.552912, 1.29165, 7.8388], [3.973647, 6.246596, 7.108885], [5.547982, 4.171093, 6.288494], [3.964583, 2.008603, 5.788713], [0.828115, 3.588903, 15.539296], [7.112867, 8.171619, 16.817255], [8.68548, 5.810677, 17.122332], [7.074423, 3.701571, 18.064305], [8.678686, 8.6205, 18.886133], [7.094946, 6.487982, 19.422564], [8.673111, 4.38627, 20.125752], [7.088711, 6.006249, 0.42503], [8.679346, 3.904537, 1.128218], [7.094286, 1.772019, 1.664649], [8.658823, 6.690948, 2.486477], [7.10108, 4.581842, 3.42845], [8.697267, 2.2209, 3.733527], [5.581315, 6.803617, 5.011486], [8.717783, 8.383916, 14.762069], [7.132382, 6.221426, 14.262288], [8.726847, 4.145923, 13.441897], [7.137312, 9.100869, 12.711982], [8.719605, 6.95183, 12.055969], [7.135426, 4.84338, 11.342468], [8.720755, 2.723658, 10.603787], [7.136355, 7.668861, 9.946995], [8.719826, 5.549139, 9.208314], [7.135205, 3.440689, 8.494813], [8.721712, 1.29165, 7.8388], [7.142447, 6.246596, 7.108885], [8.716782, 4.171093, 6.288494], [7.133383, 2.008603, 5.788713]]}}, {"cell": "Σ5(210) tilt boundary with one Tl", "site": "in place of one W, 0.1 Å from site 1, 12 neighbours at 2.64–3.36 Å and the next at 3.91", "energy_from_the_grain_eV": -2.277, "k_mesh": [4, 5, 2], "energy_eV": -874408.5047249214, "stress_GPa": [[2.603, 0.0339, -0.3881], [0.0339, 4.553, -0.3917], [-0.3881, -0.3917, -2.3995]], "total_site_moment_bohr_magnetons": 0.0, "start_made_by": "relaxation in the learned potential PET-OMat", "start_angstrom": {"symbols": ["W", "W", "W", "W", "W", "W", "W", "W", "W", "W", "W", "W", "W", "W", "W", "W", "W", "W", "W", "W", "W", "W", "W", "W", "W", "W", "W", "W", "Tl", "W", "W", "W", "W", "W", "W", "W", "W", "W", "W", "W", "W", "W", "W", "W", "W", "W", "W", "W", "W", "W", "W", "W", "W", "W", "W", "W", "W", "W", "W", "W", "W", "W", "W", "W", "W", "W", "W", "W", "W", "W", "W", "W", "W", "W", "W", "W", "W", "W", "W", "W", "W", "W", "W", "W"], "cell": [[9.5064, 0.0, 0.0], [0.0, 7.085652, 0.0], [0.0, 3.306638, 20.520443]], "positions": [[3.886214, 3.57361, 15.517256], [0.770344, 8.181665, 16.821004], [2.358793, 5.797372, 17.129395], [0.753394, 3.714369, 18.075321], [2.354618, 8.633654, 18.889857], [0.774178, 6.503808, 19.440792], [2.352607, 4.400045, 20.14029], [0.770262, 6.018288, 0.437699], [2.356251, 3.921512, 1.146476], [0.779033, 1.789518, 1.689135], [2.344733, 6.708596, 2.492821], [0.77608, 4.605643, 3.455158], [2.365047, 2.24251, 3.746091], [8.726611, 6.816253, 5.018031], [2.376404, 8.347542, 14.754701], [0.782326, 6.204979, 14.25622], [2.381548, 4.131485, 13.405857], [0.795896, 9.083727, 12.695879], [2.376569, 6.938467, 12.044185], [0.79799, 4.835999, 11.319574], [2.377865, 2.708845, 10.591932], [0.79509, 7.657099, 9.929748], [2.376956, 5.540082, 9.189383], [0.792848, 3.432707, 8.486383], [2.378526, 1.282582, 7.833169], [0.797437, 6.235169, 7.094502], [2.375751, 4.16665, 6.286447], [0.792087, 2.002758, 5.792409], [7.149385, 3.697075, 15.648139], [3.95975, 8.181665, 16.821004], [5.506599, 5.853098, 17.215056], [3.936071, 3.714369, 18.075321], [5.522716, 8.628478, 18.904264], [3.938324, 6.503808, 19.440792], [5.515888, 4.396071, 20.175526], [3.934951, 6.018288, 0.437699], [5.521031, 3.918989, 1.15586], [3.930203, 1.789518, 1.689135], [5.504653, 6.708942, 2.499353], [3.941505, 4.605643, 3.455158], [5.528495, 2.243495, 3.749266], [2.396185, 6.818221, 5.0122], [5.538397, 8.360147, 14.741163], [3.969175, 6.204979, 14.25622], [5.527237, 4.136174, 13.391847], [3.961155, 9.083727, 12.695879], [5.545646, 6.943508, 12.030086], [3.955921, 4.835999, 11.319574], [5.544363, 2.712334, 10.585437], [3.960639, 7.657099, 9.929748], [5.545948, 5.539687, 9.196629], [3.96029, 3.432707, 8.486383], [5.546992, 1.282101, 7.831634], [3.965658, 6.235169, 7.094502], [5.544319, 4.167257, 6.288585], [3.96072, 2.002758, 5.792409], [0.906156, 3.57361, 15.517256], [7.118247, 8.064735, 16.818446], [8.717386, 5.853098, 17.215056], [7.097933, 3.670842, 18.278459], [8.692919, 8.628478, 18.904264], [7.109451, 6.508525, 19.482601], [8.695726, 4.396071, 20.175526], [7.105807, 6.008334, 0.47025], [8.69787, 3.918989, 1.15586], [7.107818, 1.784357, 1.704435], [8.691213, 6.708942, 2.499353], [7.111993, 4.599395, 3.472212], [8.707998, 2.243495, 3.749266], [5.572159, 6.816253, 5.018031], [8.72081, 8.360147, 14.741163], [7.128951, 6.22869, 14.16673], [8.742258, 4.136174, 13.391847], [7.131726, 9.098144, 12.695747], [8.713892, 6.943508, 12.030086], [7.130156, 4.826651, 11.313534], [8.717766, 2.712334, 10.585437], [7.131065, 7.662898, 9.937776], [8.714363, 5.539687, 9.196629], [7.129769, 3.430418, 8.484408], [8.716459, 1.282101, 7.831634], [7.134748, 6.237141, 7.10198], [8.713582, 4.167257, 6.288585], [7.129604, 2.00494, 5.789572]]}, "relaxed_by_dft_angstrom": {"symbols": ["W", "W", "W", "W", "W", "W", "W", "W", "W", "W", "W", "W", "W", "W", "W", "W", "W", "W", "W", "W", "W", "W", "W", "W", "W", "W", "W", "W", "Tl", "W", "W", "W", "W", "W", "W", "W", "W", "W", "W", "W", "W", "W", "W", "W", "W", "W", "W", "W", "W", "W", "W", "W", "W", "W", "W", "W", "W", "W", "W", "W", "W", "W", "W", "W", "W", "W", "W", "W", "W", "W", "W", "W", "W", "W", "W", "W", "W", "W", "W", "W", "W", "W", "W", "W"], "cell": [[9.5064, 0.0, 0.0], [0.0, 7.085652, 0.0], [0.0, 3.306638, 20.520443]], "positions": [[3.911536, 3.570933, 15.490338], [0.746996, 8.144712, 16.826175], [2.325767, 5.796718, 17.150455], [0.697195, 3.693113, 18.092778], [2.309234, 8.624491, 18.890767], [0.725266, 6.493063, 19.448216], [2.295265, 4.38517, 20.147301], [0.708691, 5.996571, 0.44331], [2.30433, 3.905115, 1.146419], [0.723264, 1.766716, 1.690778], [2.243681, 6.687149, 2.502262], [0.745037, 4.569855, 3.448477], [2.348958, 2.230594, 3.744296], [8.852661, 6.811793, 5.004362], [2.393594, 8.370022, 14.749331], [0.801744, 6.211959, 14.264685], [2.407564, 4.146899, 13.382328], [0.825504, 9.095239, 12.699709], [2.403844, 6.957825, 12.03976], [0.823288, 4.852151, 11.319707], [2.409283, 2.725632, 10.585411], [0.827177, 7.675276, 9.932204], [2.407496, 5.558423, 9.190809], [0.82495, 3.453779, 8.484533], [2.417159, 1.300634, 7.836616], [0.851204, 6.257368, 7.106665], [2.402298, 4.183259, 6.284974], [0.823986, 2.016128, 5.799163], [7.17209, 3.678971, 15.630492], [3.952223, 8.161652, 16.825895], [5.463576, 5.835011, 17.204774], [3.867271, 3.694704, 18.059257], [5.48357, 8.623567, 18.906429], [3.890439, 6.491342, 19.437255], [5.461973, 4.386033, 20.163954], [3.870619, 6.000675, 0.437893], [5.468125, 3.901527, 1.152578], [3.8758, 1.769266, 1.687603], [5.405569, 6.689866, 2.501729], [3.91072, 4.57, 3.444596], [5.512584, 2.22875, 3.752112], [2.500395, 6.813355, 5.007901], [5.546725, 8.392105, 14.744288], [3.98186, 6.217253, 14.257222], [5.552893, 4.155714, 13.376474], [3.981423, 9.093781, 12.691389], [5.576812, 6.960011, 12.035788], [3.990603, 4.852022, 11.317858], [5.578871, 2.72741, 10.583339], [3.994188, 7.674243, 9.92864], [5.579613, 5.55811, 9.195686], [3.994813, 3.453685, 8.48288], [5.587037, 1.300742, 7.832432], [4.018836, 6.25645, 7.104566], [5.572388, 4.18587, 6.280759], [3.990508, 2.015159, 5.797897], [1.003432, 3.570905, 15.531536], [7.101489, 7.996441, 16.822829], [8.681082, 5.843266, 17.217027], [7.046662, 3.63845, 18.270795], [8.642811, 8.62005, 18.902118], [7.061876, 6.488466, 19.483146], [8.634303, 4.381949, 20.167681], [7.042694, 5.988774, 0.48196], [8.64461, 3.898729, 1.15269], [7.052803, 1.766097, 1.707591], [8.584424, 6.683917, 2.507113], [7.081385, 4.565729, 3.482916], [8.693117, 2.22908, 3.752193], [5.665426, 6.81652, 5.005707], [8.737087, 8.395529, 14.749926], [7.152142, 6.247196, 14.171112], [8.774488, 4.153512, 13.398324], [7.156688, 9.114321, 12.701674], [8.739413, 6.958401, 12.040086], [7.162596, 4.84493, 11.312099], [8.748756, 2.728569, 10.588025], [7.164346, 7.679851, 9.939271], [8.745004, 5.558839, 9.197202], [7.163827, 3.450398, 8.479658], [8.755865, 1.300994, 7.832923], [7.188068, 6.259837, 7.103472], [8.741411, 4.187235, 6.279996], [7.161201, 2.015608, 5.79214]]}}, {"cell": "Σ5(210) tilt boundary with one Tl", "site": "in place of one W, 0.1 Å from site 4, 12 neighbours at 2.65–3.37 Å and the next at 3.98", "energy_from_the_grain_eV": -2.239, "k_mesh": [4, 5, 2], "energy_eV": -874408.4433923786, "stress_GPa": [[2.7299, -0.0559, -0.4787], [-0.0559, 3.9039, 0.7112], [-0.4787, 0.7112, -2.8891]], "total_site_moment_bohr_magnetons": 0.0, "start_made_by": "relaxation in the learned potential PET-OMat", "start_angstrom": {"symbols": ["W", "W", "W", "Tl", "W", "W", "W", "W", "W", "W", "W", "W", "W", "W", "W", "W", "W", "W", "W", "W", "W", "W", "W", "W", "W", "W", "W", "W", "W", "W", "W", "W", "W", "W", "W", "W", "W", "W", "W", "W", "W", "W", "W", "W", "W", "W", "W", "W", "W", "W", "W", "W", "W", "W", "W", "W", "W", "W", "W", "W", "W", "W", "W", "W", "W", "W", "W", "W", "W", "W", "W", "W", "W", "W", "W", "W", "W", "W", "W", "W", "W", "W", "W", "W"], "cell": [[9.5064, 0.0, 0.0], [0.0, 7.085652, 0.0], [0.0, 3.306638, 20.520443]], "positions": [[4.000672, 3.596554, 15.571283], [0.780647, 7.952517, 16.84424], [2.414072, 5.723599, 16.471229], [0.760333, 3.756051, 18.021926], [2.36432, 8.517572, 18.932156], [0.771851, 6.419328, 19.519368], [2.375507, 4.316475, 20.224194], [0.768207, 5.936907, 0.469786], [2.355486, 3.841856, 1.176731], [0.770218, 1.705695, 1.728441], [2.350299, 6.640774, 2.525545], [0.774393, 4.550767, 3.461044], [2.365988, 2.194579, 3.770031], [8.735079, 6.809815, 5.038289], [2.376614, 8.455237, 14.777538], [0.791351, 6.313942, 14.190215], [2.388588, 4.223532, 13.458232], [0.794126, 9.164704, 12.703264], [2.379913, 7.029054, 12.043174], [0.792556, 4.908412, 11.344682], [2.378789, 2.791104, 10.613999], [0.793465, 7.731358, 9.94354], [2.377404, 5.603113, 9.219363], [0.792169, 3.493456, 8.504011], [2.378508, 1.338422, 7.85716], [0.797148, 6.287021, 7.128736], [2.376352, 4.204034, 6.297965], [0.792004, 2.03632, 5.819815], [7.129298, 3.596554, 15.571283], [3.939168, 8.10407, 16.834344], [5.527593, 5.719266, 17.238208], [3.955825, 3.612877, 18.140127], [5.523418, 8.539611, 18.909544], [3.930641, 6.401712, 19.442686], [5.521407, 4.308629, 20.179452], [3.940822, 5.925746, 0.46274], [5.525051, 3.839965, 1.152876], [3.946874, 1.716784, 1.713662], [5.513533, 6.639478, 2.514506], [3.944436, 4.544903, 3.472473], [5.533847, 2.204036, 3.773292], [2.39489, 6.809815, 5.038289], [5.545204, 8.451514, 14.782646], [3.967453, 6.305207, 14.227799], [5.550348, 4.22239, 13.456816], [3.962859, 9.173237, 12.718667], [5.545369, 7.029846, 12.043327], [3.96499, 4.909575, 11.343656], [5.546665, 2.791511, 10.613158], [3.963786, 7.733302, 9.950985], [5.545756, 5.601631, 9.220837], [3.960948, 3.492827, 8.503043], [5.547326, 1.338062, 7.857104], [3.966277, 6.289428, 7.129068], [5.544551, 4.205848, 6.298569], [3.961942, 2.035534, 5.818114], [0.811785, 3.531236, 15.393683], [7.128526, 8.10407, 16.834344], [8.641114, 5.723599, 16.471229], [7.071241, 3.612877, 18.140127], [8.682516, 8.517572, 18.932156], [7.119461, 6.401712, 19.442686], [8.667307, 4.316475, 20.224194], [7.101992, 5.925746, 0.46274], [8.694616, 3.841856, 1.176731], [7.099961, 1.716784, 1.713662], [8.676767, 6.640774, 2.525545], [7.11075, 4.544903, 3.472473], [8.701706, 2.194579, 3.770031], [5.564985, 6.810121, 5.033098], [8.713794, 8.455237, 14.777538], [7.121649, 6.305207, 14.227799], [8.712108, 4.223532, 13.458232], [7.131793, 9.173237, 12.718667], [8.710824, 7.029054, 12.043174], [7.126521, 4.909575, 11.343656], [8.714541, 2.791104, 10.613999], [7.129544, 7.733302, 9.950985], [8.714107, 5.603113, 9.219363], [7.12979, 3.492827, 8.503043], [8.716144, 1.338422, 7.85716], [7.134419, 6.289428, 7.129068], [8.71275, 4.204034, 6.297965], [7.128465, 2.035534, 5.818114]]}, "relaxed_by_dft_angstrom": {"symbols": ["W", "W", "W", "Tl", "W", "W", "W", "W", "W", "W", "W", "W", "W", "W", "W", "W", "W", "W", "W", "W", "W", "W", "W", "W", "W", "W", "W", "W", "W", "W", "W", "W", "W", "W", "W", "W", "W", "W", "W", "W", "W", "W", "W", "W", "W", "W", "W", "W", "W", "W", "W", "W", "W", "W", "W", "W", "W", "W", "W", "W", "W", "W", "W", "W", "W", "W", "W", "W", "W", "W", "W", "W", "W", "W", "W", "W", "W", "W", "W", "W", "W", "W", "W", "W"], "cell": [[9.5064, 0.0, 0.0], [0.0, 7.085652, 0.0], [0.0, 3.306638, 20.520443]], "positions": [[4.019777, 3.584034, 15.564055], [0.774303, 7.854572, 16.863517], [2.437759, 5.679935, 16.37474], [0.736526, 3.749459, 18.019663], [2.333708, 8.512746, 18.934956], [0.73516, 6.406369, 19.563094], [2.338726, 4.310486, 20.23221], [0.722608, 5.932161, 0.471105], [2.313406, 3.825122, 1.184141], [0.728039, 1.676626, 1.752361], [2.270401, 6.623505, 2.528723], [0.748395, 4.528598, 3.456645], [2.355371, 2.192071, 3.777865], [8.828542, 6.824076, 5.022946], [2.376685, 8.495909, 14.777516], [0.800328, 6.338639, 14.189778], [2.392302, 4.234194, 13.447023], [0.808317, 9.166886, 12.689982], [2.396082, 7.03785, 12.044811], [0.813327, 4.922293, 11.338699], [2.400824, 2.801236, 10.610655], [0.817159, 7.7409, 9.937519], [2.400972, 5.61505, 9.212825], [0.816446, 3.506327, 8.501979], [2.407495, 1.350729, 7.856878], [0.841247, 6.299262, 7.127183], [2.398166, 4.215821, 6.295669], [0.814802, 2.053227, 5.822911], [7.13426, 3.586401, 15.544738], [3.917973, 8.096375, 16.854447], [5.508441, 5.712976, 17.24516], [3.931948, 3.594603, 18.158399], [5.490427, 8.531637, 18.922577], [3.897561, 6.392552, 19.453894], [5.480771, 4.299847, 20.19147], [3.897344, 5.91315, 0.477994], [5.485958, 3.832049, 1.164947], [3.906246, 1.700187, 1.725993], [5.435949, 6.628191, 2.529925], [3.919938, 4.521991, 3.488325], [5.520967, 2.208186, 3.781142], [2.489126, 6.815653, 5.029785], [5.551677, 8.482963, 14.793973], [3.971211, 6.338963, 14.233743], [5.561861, 4.240767, 13.449961], [3.979677, 9.178767, 12.718178], [5.563216, 7.038836, 12.04739], [3.987871, 4.924049, 11.342713], [5.567977, 2.802106, 10.614891], [3.9878, 7.743739, 9.949595], [5.568929, 5.611419, 9.215431], [3.986254, 3.506329, 8.498351], [5.577548, 1.349682, 7.858767], [4.010242, 6.302879, 7.131129], [5.564468, 4.217612, 6.292485], [3.987025, 2.045131, 5.819309], [0.813471, 3.49758, 15.381561], [7.126501, 8.077027, 16.853938], [8.635399, 5.698448, 16.391964], [7.009685, 3.583623, 18.137696], [8.657069, 8.507798, 18.927507], [7.085451, 6.384588, 19.447528], [8.623655, 4.307876, 20.21736], [7.055799, 5.911627, 0.470304], [8.657268, 3.824199, 1.179073], [7.06014, 1.696637, 1.721957], [8.601048, 6.623981, 2.522953], [7.084538, 4.5233, 3.479216], [8.681521, 2.199289, 3.776535], [5.658027, 6.815805, 5.030984], [8.728755, 8.496678, 14.78374], [7.13642, 6.34143, 14.230437], [8.732546, 4.235716, 13.446869], [7.14451, 9.177206, 12.716556], [8.732097, 7.038503, 12.044759], [7.144036, 4.923967, 11.343007], [8.735414, 2.801821, 10.610966], [7.15251, 7.743102, 9.948881], [8.736722, 5.615977, 9.21286], [7.153723, 3.507189, 8.498819], [8.746295, 1.351443, 7.857618], [7.180947, 6.303818, 7.129121], [8.731031, 4.218919, 6.297887], [7.151397, 2.048796, 5.820427]]}}, {"cell": "Σ5(210) tilt boundary with one Tl", "site": "in place of one W, 0.4 Å from site 10, with like sites only 2.83 Å apart, 14 neighbours at 2.79–3.51 Å and the next at 4.21", "energy_from_the_grain_eV": -1.991, "k_mesh": [4, 5, 2], "energy_eV": -874408.2375150279, "stress_GPa": [[3.0012, -0.0562, -0.5691], [-0.0562, 3.4045, 0.4741], [-0.5691, 0.4741, -1.876]], "total_site_moment_bohr_magnetons": 0.0, "start_made_by": "relaxation in the learned potential PET-OMat", "start_angstrom": {"symbols": ["W", "W", "W", "W", "W", "Tl", "W", "W", "W", "W", "W", "W", "W", "W", "W", "W", "W", "W", "W", "W", "W", "W", "W", "W", "W", "W", "W", "W", "W", "W", "W", "W", "W", "W", "W", "W", "W", "W", "W", "W", "W", "W", "W", "W", "W", "W", "W", "W", "W", "W", "W", "W", "W", "W", "W", "W", "W", "W", "W", "W", "W", "W", "W", "W", "W", "W", "W", "W", "W", "W", "W", "W", "W", "W", "W", "W", "W", "W", "W", "W", "W", "W", "W", "W"], "cell": [[9.5064, 0.0, 0.0], [0.0, 7.085652, 0.0], [0.0, 3.306638, 20.520443]], "positions": [[4.010691, 3.556974, 15.566856], [0.780647, 8.138485, 16.812953], [2.406271, 5.620506, 16.466811], [0.760333, 3.583382, 18.140241], [2.374206, 8.611813, 18.924249], [0.771851, 6.31534, 19.079017], [2.384308, 4.308145, 20.203809], [0.768207, 5.963808, 0.487803], [2.353364, 3.885161, 1.172296], [0.770218, 1.756384, 1.692102], [2.359521, 6.667059, 2.532587], [0.774393, 4.571775, 3.483088], [2.364369, 2.210586, 3.762728], [8.747767, 6.815148, 5.044952], [2.375956, 8.436126, 14.775093], [0.791351, 6.285597, 14.212875], [2.387231, 4.200806, 13.475536], [0.794126, 9.158279, 12.725298], [2.379905, 7.009859, 12.052262], [0.792556, 4.891364, 11.364616], [2.377994, 2.774856, 10.620956], [0.793465, 7.719095, 9.95675], [2.376849, 5.590181, 9.228068], [0.792169, 3.482399, 8.512426], [2.378846, 1.330237, 7.859759], [0.797148, 6.282341, 7.141753], [2.376756, 4.199652, 6.30365], [0.792004, 2.037299, 5.816777], [7.119278, 3.556974, 15.566856], [3.919996, 8.077258, 16.850087], [5.527593, 5.755829, 17.21673], [3.925183, 3.666679, 18.113803], [5.523418, 8.586841, 18.897136], [3.940359, 6.451822, 19.474858], [5.521407, 4.347597, 20.163911], [3.946515, 5.970423, 0.454736], [5.525051, 3.868463, 1.155098], [3.941318, 1.743306, 1.705129], [5.513533, 6.667032, 2.511505], [3.945219, 4.566951, 3.464541], [5.533847, 2.221117, 3.762694], [2.382202, 6.815148, 5.044952], [5.545204, 8.41207, 14.795243], [3.967618, 6.273985, 14.236995], [5.550348, 4.195166, 13.458562], [3.966015, 9.149409, 12.724169], [5.545369, 7.006537, 12.050702], [3.959585, 4.889466, 11.356485], [5.546665, 2.774002, 10.62053], [3.96339, 7.71643, 9.956053], [5.545756, 5.588478, 9.225255], [3.960813, 3.481102, 8.510607], [5.547326, 1.329673, 7.85874], [3.966202, 6.281405, 7.132255], [5.544551, 4.201182, 6.303757], [3.959806, 2.03292, 5.814918], [0.811785, 3.556459, 15.564927], [7.147698, 8.077258, 16.850087], [8.648914, 5.620506, 16.466811], [7.101882, 3.666679, 18.113803], [8.672629, 8.611813, 18.924249], [7.109743, 6.451822, 19.474858], [8.658505, 4.308145, 20.203809], [7.096298, 5.970423, 0.454736], [8.696737, 3.885161, 1.172296], [7.105518, 1.743306, 1.705129], [8.667544, 6.667059, 2.532587], [7.109966, 4.566951, 3.464541], [8.703324, 2.210586, 3.762728], [5.564985, 6.818926, 5.0358], [8.714451, 8.436126, 14.775093], [7.121483, 6.273985, 14.236995], [8.713464, 4.200806, 13.475536], [7.128636, 9.149409, 12.724169], [8.710833, 7.009859, 12.052262], [7.131927, 4.889466, 11.356485], [8.715335, 2.774856, 10.620956], [7.129939, 7.71643, 9.956053], [8.714662, 5.590181, 9.228068], [7.129924, 3.481102, 8.510607], [8.715805, 1.330237, 7.859759], [7.134493, 6.281405, 7.132255], [8.712346, 4.199652, 6.30365], [7.130601, 2.03292, 5.814918]]}, "relaxed_by_dft_angstrom": {"symbols": ["W", "W", "W", "W", "W", "Tl", "W", "W", "W", "W", "W", "W", "W", "W", "W", "W", "W", "W", "W", "W", "W", "W", "W", "W", "W", "W", "W", "W", "W", "W", "W", "W", "W", "W", "W", "W", "W", "W", "W", "W", "W", "W", "W", "W", "W", "W", "W", "W", "W", "W", "W", "W", "W", "W", "W", "W", "W", "W", "W", "W", "W", "W", "W", "W", "W", "W", "W", "W", "W", "W", "W", "W", "W", "W", "W", "W", "W", "W", "W", "W", "W", "W", "W", "W"], "cell": [[9.5064, 0.0, 0.0], [0.0, 7.085652, 0.0], [0.0, 3.306638, 20.520443]], "positions": [[4.014017, 3.548773, 15.556501], [0.767771, 8.074653, 16.829264], [2.425423, 5.606327, 16.38988], [0.703123, 3.569513, 18.141425], [2.326592, 8.616357, 18.918492], [0.72359, 6.309419, 19.108701], [2.329332, 4.302235, 20.193497], [0.700916, 5.952004, 0.489302], [2.291845, 3.878097, 1.166259], [0.710383, 1.757704, 1.675792], [2.238577, 6.666321, 2.539099], [0.743168, 4.55215, 3.47561], [2.341959, 2.208795, 3.766653], [8.868213, 6.803563, 5.031432], [2.3885, 8.475094, 14.781389], [0.806847, 6.314922, 14.225559], [2.40195, 4.208949, 13.457228], [0.817541, 9.156817, 12.724722], [2.406933, 7.01847, 12.058173], [0.823822, 4.902918, 11.359335], [2.410299, 2.781285, 10.620128], [0.828053, 7.725574, 9.956369], [2.411141, 5.59761, 9.225831], [0.827686, 3.491306, 8.512726], [2.421678, 1.337489, 7.8627], [0.856353, 6.290488, 7.143274], [2.404536, 4.206527, 6.302494], [0.825356, 2.040153, 5.820214], [7.167849, 3.547273, 15.544574], [3.913662, 8.079709, 16.875713], [5.50471, 5.744173, 17.237931], [3.89099, 3.652377, 18.123169], [5.476685, 8.577784, 18.913223], [3.892056, 6.434972, 19.471105], [5.462914, 4.340805, 20.174467], [3.882141, 5.954925, 0.4715], [5.466098, 3.859469, 1.16718], [3.881505, 1.725378, 1.7123], [5.403116, 6.654961, 2.52389], [3.906999, 4.540567, 3.471522], [5.511766, 2.219978, 3.765059], [2.502031, 6.810018, 5.038734], [5.559034, 8.449918, 14.809715], [3.980444, 6.313626, 14.243797], [5.572277, 4.216343, 13.471833], [3.988833, 9.155034, 12.726993], [5.572158, 7.014401, 12.062495], [3.992008, 4.901152, 11.356804], [5.577929, 2.783949, 10.626108], [3.998613, 7.723769, 9.957734], [5.578345, 5.596192, 9.220816], [3.997378, 3.490064, 8.507267], [5.59038, 1.339303, 7.85906], [4.027, 6.290324, 7.133814], [5.573375, 4.211355, 6.300703], [3.992615, 2.037698, 5.816281], [0.827033, 3.529343, 15.550323], [7.121096, 8.056533, 16.877502], [8.658019, 5.607291, 16.397895], [7.016525, 3.642559, 18.114107], [8.632165, 8.612887, 18.917262], [7.055566, 6.426377, 19.466266], [8.595112, 4.301864, 20.190463], [7.028036, 5.952545, 0.46947], [8.633333, 3.875689, 1.164661], [7.045177, 1.724126, 1.712487], [8.557721, 6.654764, 2.538555], [7.080556, 4.538855, 3.469812], [8.697199, 2.203296, 3.76408], [5.693504, 6.822814, 5.023618], [8.728701, 8.473658, 14.781984], [7.142096, 6.310971, 14.244916], [8.740922, 4.21031, 13.453876], [7.152909, 9.153496, 12.724097], [8.738895, 7.018576, 12.056366], [7.159722, 4.901675, 11.357688], [8.746753, 2.781577, 10.619172], [7.163653, 7.723214, 9.956943], [8.747107, 5.597905, 9.22409], [7.164034, 3.49044, 8.508454], [8.758829, 1.337908, 7.861968], [7.193189, 6.292266, 7.137589], [8.743242, 4.20803, 6.301097], [7.165887, 2.043451, 5.814207]]}}], "run_times": ["r²SCAN equation of state in the DFT code (1 atoms): 12 s on 16 vCPUs (Intel Xeon).", "vibrations with the learned potential PET-OMat (128 atoms): 84 s on 16 vCPUs (AMD EPYC).", "search for sites, and vibrations, with the learned potential PET-OMat, 4 runs (84 to 128 atoms): 137 to 187 s each on 16 vCPUs (AMD EPYC).", "r²SCAN relaxation, 10 runs (84 to 128 atoms): 60 to 2,091 s each on 16 vCPUs (AMD EPYC, Intel Xeon).", "search for the boundary's structure with the learned potential PET-OMat, 3 runs (84 to 108 atoms): 39 to 58 s each on 16 vCPUs (AMD EPYC, Intel Xeon).", "r²SCAN relaxation, 3 runs (96 atoms): 114 to 406 s each on 60 vCPUs (AMD EPYC)."]}